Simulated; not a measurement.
{"series": "Added H atoms in amorphous In–Ga–Zn oxides with In:Ga = 5:1", "what_changes": "Zn's share of the cations, and the rate of cooling where the members' names differ in it", "about": "These values are gathered from the members' own records, and the series may have further members that aren't given here. A pair of members is compared in the methods that have both. The methods disagree on it if two put it in opposite orders, each by more than any stated margin, and it's otherwise too close to tell if one is within that margin. Signs are counted likewise. A percentage is null where the mean size is within the margin. Agreement between methods doesn't show that they're right.", "quantities": [{"quantity": "the share of sites that aren't at charge +1 with the Fermi level at the conduction edge, before any hop, in %", "methods_and_checks": ["Plane-wave PAW DFT, in periodic amorphous cells of about 72 metal atoms that a learned potential quenched and r²SCAN relaxed. r²SCAN found the structures, and the hybrids are single points there. DD-PBE0 has 1/ε∞ of exact exchange, and HISS is a double range-separated hybrid. \"HSE06, relaxed\" is no single point, but has each structure converged again in HSE06. At each charge DFT relaxed starting structures about the site, and for a full shell that stayed there a learned potential proposed more. The lowest form at the site was taken, which needn't be the lowest in the cell. Where hops were searched, it then settled, step by step, into any lower minimum that it reaches with its electrons kept, either over less than 0.2 eV or, if that minimum is no hop away, by a way no higher than its lowest hop. Values are for the settled form unless they say otherwise. H was searched throughout one sphere, of radius 3.5 Å about an O, so its forms lie at different places. At +1 it's a hydroxyl. At −1 it was searched as H⁻ on metal, and separately as a hydroxyl beside two electrons that metals trap within 4.2 Å of the H, and a level takes the lower of those in each method unless it says otherwise. That second search mostly began by drawing two metals together as the O between them made way. It had no learned potential, hops or settling, so how fast its form arises is unknown, and charge 0 wasn't started from it. A formation energy has the Fermi level at the conduction edge, counts O from ½O₂ and H from ½H₂ at rest, and has Kumagai and Oba's correction for a charge's images. A level (q/q′) is the Fermi level at which those charges tie. Levels are counted from the same method's conduction edge in the perfect cell, with its atoms at rest, so a negative one is in the gap and a positive one in the band. A site that traps nothing in r²SCAN counts as a donor in the hybrids too, in which no search was made. From each method's conduction edge, 29 levels lay on average 0.57 eV higher in r²SCAN than in the RPA with G₀W₀'s edge, and 0.40 higher in HSE06 (19 and 14% of G₀W₀'s gap). DD-PBE0's and HISS's differed from the RPA's by 2 and 5% of it (root mean squares), though their gaps are 17% wider. In a larger sample r²SCAN's offset from the RPA was about 60% greater in Ga₂O₃ than in In-rich films, and HSE06's 35% (from seven and eight levels), so both probably understate a fall in levels with Ga. Shallow forms may ionise in a larger cell, and are commonest in films with little Ga. We found no measured thermodynamic level or formation energy of this defect in an amorphous film, so those and their trends with composition are unchecked. r²SCAN and HSE06 make H a shallow donor in crystalline ZnO, In₂O₃ and β-Ga₂O₃, as H or muonium is observed to be, while DD-PBE0 and HISS put its (+1/−1) level 0.3 eV under β-Ga₂O₃'s conduction edge. In dense amorphous InGaZnO₄ each method makes the lowest H⁺ stabler than the lowest H⁻ up to the conduction edge, in all eight cells, and in HSE06 no neutral atom was stable at any of 58 sites, as measured carriers and muons imply. A hydroxyl beside two trapped electrons, which was searched after that check, is stabler than the cell's lowest H⁺ at the edge in one of them in DD-PBE0 and HISS, and in none in r²SCAN or HSE06. With no bar set, H⁻'s filled level there (at the 50 or so sites where it stood out from the valence band) was on average 27% shallower in HSE06 than a measured state that grows with H but may be OH's, and 3 to 6% deeper in HISS and DD-PBE0. Five of hydrogen's harmonic wavenumbers in crystalline ZnO and In₂O₃ were 5.3% from measured ones in r²SCAN (root mean square, with the stretches' anharmonicity taken out), which just misses our bar of 5%. HSE06's gap of amorphous InGaZnO₄ is 21% under measured ones, and DD-PBE0's and HISS's are 8 to 9% over."], "members": [{"member": "In:Ga:Zn = 5:1:3, cooled at 10 K/ps", "note": "Of 24 sites.", "r²SCAN": 0.0, "HSE06": 0.0, "DD-PBE0": 0.0, "HISS": 0.0}, {"member": "In:Ga:Zn = 5:1:6, cooled at 10 K/ps", "note": "Of 28 sites.", "r²SCAN": 0.0, "HSE06": 0.0, "DD-PBE0": 0.0, "HISS": 4.0}], "agreement": {"margin": 14.0, "all methods": {"on_each_member's_sign": {"agree": 0, "disagree": 0, "too_close_to_tell": 2}, "on_each_pair's_order": {"agree": 0, "disagree": 0, "too_close_to_tell": 1}}, "HSE06 against r²SCAN": {"on_each_member's_sign": {"agree": 0, "disagree": 0, "too_close_to_tell": 2}, "on_each_pair's_order": {"agree": 0, "disagree": 0, "too_close_to_tell": 1}, "mean_difference": 0.0, "mean_absolute_difference_as_percent_of_the_mean_size": null, "mean_absolute_difference_in_changes_between_members_as_percent_of_their_mean_size": null}, "DD-PBE0 against r²SCAN": {"on_each_member's_sign": {"agree": 0, "disagree": 0, "too_close_to_tell": 2}, "on_each_pair's_order": {"agree": 0, "disagree": 0, "too_close_to_tell": 1}, "mean_difference": 0.0, "mean_absolute_difference_as_percent_of_the_mean_size": null, "mean_absolute_difference_in_changes_between_members_as_percent_of_their_mean_size": null}, "HISS against r²SCAN": {"on_each_member's_sign": {"agree": 0, "disagree": 0, "too_close_to_tell": 2}, "on_each_pair's_order": {"agree": 0, "disagree": 0, "too_close_to_tell": 1}, "mean_difference": 2.0, "mean_absolute_difference_as_percent_of_the_mean_size": null, "mean_absolute_difference_in_changes_between_members_as_percent_of_their_mean_size": null}}}, {"quantity": "the mean over sites of the level (+1/−1) from the conduction edge, in eV", "methods_and_checks": ["Plane-wave PAW DFT, in periodic amorphous cells of about 72 metal atoms that a learned potential quenched and r²SCAN relaxed. r²SCAN found the structures, and the hybrids are single points there. DD-PBE0 has 1/ε∞ of exact exchange, and HISS is a double range-separated hybrid. \"HSE06, relaxed\" is no single point, but has each structure converged again in HSE06. At each charge DFT relaxed starting structures about the site, and for a full shell that stayed there a learned potential proposed more. The lowest form at the site was taken, which needn't be the lowest in the cell. Where hops were searched, it then settled, step by step, into any lower minimum that it reaches with its electrons kept, either over less than 0.2 eV or, if that minimum is no hop away, by a way no higher than its lowest hop. Values are for the settled form unless they say otherwise. H was searched throughout one sphere, of radius 3.5 Å about an O, so its forms lie at different places. At +1 it's a hydroxyl. At −1 it was searched as H⁻ on metal, and separately as a hydroxyl beside two electrons that metals trap within 4.2 Å of the H, and a level takes the lower of those in each method unless it says otherwise. That second search mostly began by drawing two metals together as the O between them made way. It had no learned potential, hops or settling, so how fast its form arises is unknown, and charge 0 wasn't started from it. A formation energy has the Fermi level at the conduction edge, counts O from ½O₂ and H from ½H₂ at rest, and has Kumagai and Oba's correction for a charge's images. A level (q/q′) is the Fermi level at which those charges tie. Levels are counted from the same method's conduction edge in the perfect cell, with its atoms at rest, so a negative one is in the gap and a positive one in the band. A site that has no such form, as one that traps nothing, has no value. Two sites of a cell that give the same values, as where they lead to one form, count once. The methods share their sites, so they can agree on a difference that is only the sites' scatter, and the margin is only about one standard error of a difference. From each method's conduction edge, 29 levels lay on average 0.57 eV higher in r²SCAN than in the RPA with G₀W₀'s edge, and 0.40 higher in HSE06 (19 and 14% of G₀W₀'s gap). DD-PBE0's and HISS's differed from the RPA's by 2 and 5% of it (root mean squares), though their gaps are 17% wider. In a larger sample r²SCAN's offset from the RPA was about 60% greater in Ga₂O₃ than in In-rich films, and HSE06's 35% (from seven and eight levels), so both probably understate a fall in levels with Ga. Shallow forms may ionise in a larger cell, and are commonest in films with little Ga. We found no measured thermodynamic level or formation energy of this defect in an amorphous film, so those and their trends with composition are unchecked. r²SCAN and HSE06 make H a shallow donor in crystalline ZnO, In₂O₃ and β-Ga₂O₃, as H or muonium is observed to be, while DD-PBE0 and HISS put its (+1/−1) level 0.3 eV under β-Ga₂O₃'s conduction edge. In dense amorphous InGaZnO₄ each method makes the lowest H⁺ stabler than the lowest H⁻ up to the conduction edge, in all eight cells, and in HSE06 no neutral atom was stable at any of 58 sites, as measured carriers and muons imply. A hydroxyl beside two trapped electrons, which was searched after that check, is stabler than the cell's lowest H⁺ at the edge in one of them in DD-PBE0 and HISS, and in none in r²SCAN or HSE06. With no bar set, H⁻'s filled level there (at the 50 or so sites where it stood out from the valence band) was on average 27% shallower in HSE06 than a measured state that grows with H but may be OH's, and 3 to 6% deeper in HISS and DD-PBE0. Five of hydrogen's harmonic wavenumbers in crystalline ZnO and In₂O₃ were 5.3% from measured ones in r²SCAN (root mean square, with the stretches' anharmonicity taken out), which just misses our bar of 5%. HSE06's gap of amorphous InGaZnO₄ is 21% under measured ones, and DD-PBE0's and HISS's are 8 to 9% over."], "members": [{"member": "In:Ga:Zn = 5:1:3, cooled at 10 K/ps", "note": "Over 21 of 24 sites, with a standard error of about 0.03. At 16 of those 21 sites it rests on a form that is shallow in r²SCAN, with a filled level over the conduction edge or within 0.3 eV of it, and half or more of such forms ionised in a larger cell.", "r²SCAN": 1.08, "HSE06": 0.94, "DD-PBE0": 0.63, "HISS": 0.7, "HSE06, relaxed": 0.89}, {"member": "In:Ga:Zn = 5:1:6, cooled at 10 K/ps", "note": "Over 24 of 28 sites, with a standard error of about 0.04. At 17 of those 24 sites it rests on a form that is shallow in r²SCAN, with a filled level over the conduction edge or within 0.3 eV of it, and half or more of such forms ionised in a larger cell.", "r²SCAN": 0.94, "HSE06": 0.77, "DD-PBE0": 0.45, "HISS": 0.5, "HSE06, relaxed": 0.74}], "agreement": {"margin": 0.06, "all methods": {"on_each_member's_sign": {"agree": 2, "disagree": 0}, "on_each_pair's_order": {"agree": 1, "disagree": 0}}, "HSE06 against r²SCAN": {"on_each_member's_sign": {"agree": 2, "disagree": 0}, "on_each_pair's_order": {"agree": 1, "disagree": 0}, "mean_difference": -0.155, "mean_absolute_difference_as_percent_of_the_mean_size": 15.3, "mean_absolute_difference_in_changes_between_members_as_percent_of_their_mean_size": 21.4}, "DD-PBE0 against r²SCAN": {"on_each_member's_sign": {"agree": 2, "disagree": 0}, "on_each_pair's_order": {"agree": 1, "disagree": 0}, "mean_difference": -0.47, "mean_absolute_difference_as_percent_of_the_mean_size": 46.5, "mean_absolute_difference_in_changes_between_members_as_percent_of_their_mean_size": 28.6}, "HISS against r²SCAN": {"on_each_member's_sign": {"agree": 2, "disagree": 0}, "on_each_pair's_order": {"agree": 1, "disagree": 0}, "mean_difference": -0.41, "mean_absolute_difference_as_percent_of_the_mean_size": 40.6, "mean_absolute_difference_in_changes_between_members_as_percent_of_their_mean_size": 42.9}, "HSE06, relaxed against r²SCAN": {"on_each_member's_sign": {"agree": 2, "disagree": 0}, "on_each_pair's_order": {"agree": 1, "disagree": 0}, "mean_difference": -0.195, "mean_absolute_difference_as_percent_of_the_mean_size": 19.3, "mean_absolute_difference_in_changes_between_members_as_percent_of_their_mean_size": 7.1}}}, {"quantity": "the mean over sites of the level (+1/−1) from the conduction edge once each charge has made the most downhill of its lowest few hops, if any, in eV", "methods_and_checks": ["Plane-wave PAW DFT, in periodic amorphous cells of about 72 metal atoms that a learned potential quenched and r²SCAN relaxed. r²SCAN found the structures, and the hybrids are single points there. DD-PBE0 has 1/ε∞ of exact exchange, and HISS is a double range-separated hybrid. \"HSE06, relaxed\" is no single point, but has each structure converged again in HSE06. At each charge DFT relaxed starting structures about the site, and for a full shell that stayed there a learned potential proposed more. The lowest form at the site was taken, which needn't be the lowest in the cell. Where hops were searched, it then settled, step by step, into any lower minimum that it reaches with its electrons kept, either over less than 0.2 eV or, if that minimum is no hop away, by a way no higher than its lowest hop. Values are for the settled form unless they say otherwise. H was searched throughout one sphere, of radius 3.5 Å about an O, so its forms lie at different places. At +1 it's a hydroxyl. At −1 it was searched as H⁻ on metal, and separately as a hydroxyl beside two electrons that metals trap within 4.2 Å of the H, and a level takes the lower of those in each method unless it says otherwise. That second search mostly began by drawing two metals together as the O between them made way. It had no learned potential, hops or settling, so how fast its form arises is unknown, and charge 0 wasn't started from it. A formation energy has the Fermi level at the conduction edge, counts O from ½O₂ and H from ½H₂ at rest, and has Kumagai and Oba's correction for a charge's images. A level (q/q′) is the Fermi level at which those charges tie. Levels are counted from the same method's conduction edge in the perfect cell, with its atoms at rest, so a negative one is in the gap and a positive one in the band. A site that has no such form, as one that traps nothing, has no value. Two sites of a cell that give the same values, as where they lead to one form, count once. The methods share their sites, so they can agree on a difference that is only the sites' scatter, and the margin is only about one standard error of a difference. From each method's conduction edge, 29 levels lay on average 0.57 eV higher in r²SCAN than in the RPA with G₀W₀'s edge, and 0.40 higher in HSE06 (19 and 14% of G₀W₀'s gap). DD-PBE0's and HISS's differed from the RPA's by 2 and 5% of it (root mean squares), though their gaps are 17% wider. In a larger sample r²SCAN's offset from the RPA was about 60% greater in Ga₂O₃ than in In-rich films, and HSE06's 35% (from seven and eight levels), so both probably understate a fall in levels with Ga. Shallow forms may ionise in a larger cell, and are commonest in films with little Ga. We found no measured thermodynamic level or formation energy of this defect in an amorphous film, so those and their trends with composition are unchecked. r²SCAN and HSE06 make H a shallow donor in crystalline ZnO, In₂O₃ and β-Ga₂O₃, as H or muonium is observed to be, while DD-PBE0 and HISS put its (+1/−1) level 0.3 eV under β-Ga₂O₃'s conduction edge. In dense amorphous InGaZnO₄ each method makes the lowest H⁺ stabler than the lowest H⁻ up to the conduction edge, in all eight cells, and in HSE06 no neutral atom was stable at any of 58 sites, as measured carriers and muons imply. A hydroxyl beside two trapped electrons, which was searched after that check, is stabler than the cell's lowest H⁺ at the edge in one of them in DD-PBE0 and HISS, and in none in r²SCAN or HSE06. With no bar set, H⁻'s filled level there (at the 50 or so sites where it stood out from the valence band) was on average 27% shallower in HSE06 than a measured state that grows with H but may be OH's, and 3 to 6% deeper in HISS and DD-PBE0. Five of hydrogen's harmonic wavenumbers in crystalline ZnO and In₂O₃ were 5.3% from measured ones in r²SCAN (root mean square, with the stretches' anharmonicity taken out), which just misses our bar of 5%. HSE06's gap of amorphous InGaZnO₄ is 21% under measured ones, and DD-PBE0's and HISS's are 8 to 9% over."], "members": [{"member": "In:Ga:Zn = 5:1:3, cooled at 10 K/ps", "note": "Over 21 of 24 sites, with a standard error of about 0.04. At 16 of those 21 sites it rests on a form that is shallow in r²SCAN, with a filled level over the conduction edge or within 0.3 eV of it, and half or more of such forms ionised in a larger cell.", "r²SCAN": 1.09, "HSE06": 0.95, "DD-PBE0": 0.64, "HISS": 0.7, "HSE06, relaxed": 0.91}, {"member": "In:Ga:Zn = 5:1:6, cooled at 10 K/ps", "note": "Over 24 of 28 sites, with a standard error of about 0.04. At 17 of those 24 sites it rests on a form that is shallow in r²SCAN, with a filled level over the conduction edge or within 0.3 eV of it, and half or more of such forms ionised in a larger cell.", "r²SCAN": 0.93, "HSE06": 0.77, "DD-PBE0": 0.45, "HISS": 0.48, "HSE06, relaxed": 0.73}], "agreement": {"margin": 0.06, "all methods": {"on_each_member's_sign": {"agree": 2, "disagree": 0}, "on_each_pair's_order": {"agree": 1, "disagree": 0}}, "HSE06 against r²SCAN": {"on_each_member's_sign": {"agree": 2, "disagree": 0}, "on_each_pair's_order": {"agree": 1, "disagree": 0}, "mean_difference": -0.15, "mean_absolute_difference_as_percent_of_the_mean_size": 14.9, "mean_absolute_difference_in_changes_between_members_as_percent_of_their_mean_size": 12.5}, "DD-PBE0 against r²SCAN": {"on_each_member's_sign": {"agree": 2, "disagree": 0}, "on_each_pair's_order": {"agree": 1, "disagree": 0}, "mean_difference": -0.465, "mean_absolute_difference_as_percent_of_the_mean_size": 46.0, "mean_absolute_difference_in_changes_between_members_as_percent_of_their_mean_size": 18.7}, "HISS against r²SCAN": {"on_each_member's_sign": {"agree": 2, "disagree": 0}, "on_each_pair's_order": {"agree": 1, "disagree": 0}, "mean_difference": -0.42, "mean_absolute_difference_as_percent_of_the_mean_size": 41.6, "mean_absolute_difference_in_changes_between_members_as_percent_of_their_mean_size": 37.5}, "HSE06, relaxed against r²SCAN": {"on_each_member's_sign": {"agree": 2, "disagree": 0}, "on_each_pair's_order": {"agree": 1, "disagree": 0}, "mean_difference": -0.19, "mean_absolute_difference_as_percent_of_the_mean_size": 18.8, "mean_absolute_difference_in_changes_between_members_as_percent_of_their_mean_size": 12.5}}}, {"quantity": "the mean over sites of the formation energy at charge +1, in eV", "methods_and_checks": ["Plane-wave PAW DFT, in periodic amorphous cells of about 72 metal atoms that a learned potential quenched and r²SCAN relaxed. r²SCAN found the structures, and the hybrids are single points there. DD-PBE0 has 1/ε∞ of exact exchange, and HISS is a double range-separated hybrid. \"HSE06, relaxed\" is no single point, but has each structure converged again in HSE06. At each charge DFT relaxed starting structures about the site, and for a full shell that stayed there a learned potential proposed more. The lowest form at the site was taken, which needn't be the lowest in the cell. Where hops were searched, it then settled, step by step, into any lower minimum that it reaches with its electrons kept, either over less than 0.2 eV or, if that minimum is no hop away, by a way no higher than its lowest hop. Values are for the settled form unless they say otherwise. H was searched throughout one sphere, of radius 3.5 Å about an O, so its forms lie at different places. At +1 it's a hydroxyl. At −1 it was searched as H⁻ on metal, and separately as a hydroxyl beside two electrons that metals trap within 4.2 Å of the H, and a level takes the lower of those in each method unless it says otherwise. That second search mostly began by drawing two metals together as the O between them made way. It had no learned potential, hops or settling, so how fast its form arises is unknown, and charge 0 wasn't started from it. A formation energy has the Fermi level at the conduction edge, counts O from ½O₂ and H from ½H₂ at rest, and has Kumagai and Oba's correction for a charge's images. A level (q/q′) is the Fermi level at which those charges tie. Levels are counted from the same method's conduction edge in the perfect cell, with its atoms at rest, so a negative one is in the gap and a positive one in the band. A site that has no such form, as one that traps nothing, has no value. Two sites of a cell that give the same values, as where they lead to one form, count once. The methods share their sites, so they can agree on a difference that is only the sites' scatter, and the margin is only about one standard error of a difference. From each method's conduction edge, 29 levels lay on average 0.57 eV higher in r²SCAN than in the RPA with G₀W₀'s edge, and 0.40 higher in HSE06 (19 and 14% of G₀W₀'s gap). DD-PBE0's and HISS's differed from the RPA's by 2 and 5% of it (root mean squares), though their gaps are 17% wider. In a larger sample r²SCAN's offset from the RPA was about 60% greater in Ga₂O₃ than in In-rich films, and HSE06's 35% (from seven and eight levels), so both probably understate a fall in levels with Ga. Shallow forms may ionise in a larger cell, and are commonest in films with little Ga. We found no measured thermodynamic level or formation energy of this defect in an amorphous film, so those and their trends with composition are unchecked. r²SCAN and HSE06 make H a shallow donor in crystalline ZnO, In₂O₃ and β-Ga₂O₃, as H or muonium is observed to be, while DD-PBE0 and HISS put its (+1/−1) level 0.3 eV under β-Ga₂O₃'s conduction edge. In dense amorphous InGaZnO₄ each method makes the lowest H⁺ stabler than the lowest H⁻ up to the conduction edge, in all eight cells, and in HSE06 no neutral atom was stable at any of 58 sites, as measured carriers and muons imply. A hydroxyl beside two trapped electrons, which was searched after that check, is stabler than the cell's lowest H⁺ at the edge in one of them in DD-PBE0 and HISS, and in none in r²SCAN or HSE06. With no bar set, H⁻'s filled level there (at the 50 or so sites where it stood out from the valence band) was on average 27% shallower in HSE06 than a measured state that grows with H but may be OH's, and 3 to 6% deeper in HISS and DD-PBE0. Five of hydrogen's harmonic wavenumbers in crystalline ZnO and In₂O₃ were 5.3% from measured ones in r²SCAN (root mean square, with the stretches' anharmonicity taken out), which just misses our bar of 5%. HSE06's gap of amorphous InGaZnO₄ is 21% under measured ones, and DD-PBE0's and HISS's are 8 to 9% over."], "members": [{"member": "In:Ga:Zn = 5:1:3, cooled at 10 K/ps", "note": "Over 22 of 24 sites, with a standard error of about 0.05.", "r²SCAN": -1.2, "HSE06": -1.08, "DD-PBE0": -0.77, "HISS": -0.78, "HSE06, relaxed": -1.03}, {"member": "In:Ga:Zn = 5:1:6, cooled at 10 K/ps", "note": "Over 27 of 28 sites, with a standard error of about 0.04.", "r²SCAN": -1.1, "HSE06": -0.94, "DD-PBE0": -0.62, "HISS": -0.62, "HSE06, relaxed": -0.9}], "agreement": {"margin": 0.07, "all methods": {"on_each_member's_sign": {"agree": 2, "disagree": 0}, "on_each_pair's_order": {"agree": 1, "disagree": 0}}, "HSE06 against r²SCAN": {"on_each_member's_sign": {"agree": 2, "disagree": 0}, "on_each_pair's_order": {"agree": 1, "disagree": 0}, "mean_difference": 0.14, "mean_absolute_difference_as_percent_of_the_mean_size": 12.2, "mean_absolute_difference_in_changes_between_members_as_percent_of_their_mean_size": 40.0}, "DD-PBE0 against r²SCAN": {"on_each_member's_sign": {"agree": 2, "disagree": 0}, "on_each_pair's_order": {"agree": 1, "disagree": 0}, "mean_difference": 0.455, "mean_absolute_difference_as_percent_of_the_mean_size": 39.6, "mean_absolute_difference_in_changes_between_members_as_percent_of_their_mean_size": 50.0}, "HISS against r²SCAN": {"on_each_member's_sign": {"agree": 2, "disagree": 0}, "on_each_pair's_order": {"agree": 1, "disagree": 0}, "mean_difference": 0.45, "mean_absolute_difference_as_percent_of_the_mean_size": 39.1, "mean_absolute_difference_in_changes_between_members_as_percent_of_their_mean_size": 60.0}, "HSE06, relaxed against r²SCAN": {"on_each_member's_sign": {"agree": 2, "disagree": 0}, "on_each_pair's_order": {"agree": 1, "disagree": 0}, "mean_difference": 0.185, "mean_absolute_difference_as_percent_of_the_mean_size": 16.1, "mean_absolute_difference_in_changes_between_members_as_percent_of_their_mean_size": 30.0}}}, {"quantity": "the mean over sites of the formation energy at charge −1, in eV", "methods_and_checks": ["Plane-wave PAW DFT, in periodic amorphous cells of about 72 metal atoms that a learned potential quenched and r²SCAN relaxed. r²SCAN found the structures, and the hybrids are single points there. DD-PBE0 has 1/ε∞ of exact exchange, and HISS is a double range-separated hybrid. \"HSE06, relaxed\" is no single point, but has each structure converged again in HSE06. At each charge DFT relaxed starting structures about the site, and for a full shell that stayed there a learned potential proposed more. The lowest form at the site was taken, which needn't be the lowest in the cell. Where hops were searched, it then settled, step by step, into any lower minimum that it reaches with its electrons kept, either over less than 0.2 eV or, if that minimum is no hop away, by a way no higher than its lowest hop. Values are for the settled form unless they say otherwise. H was searched throughout one sphere, of radius 3.5 Å about an O, so its forms lie at different places. At +1 it's a hydroxyl. At −1 it was searched as H⁻ on metal, and separately as a hydroxyl beside two electrons that metals trap within 4.2 Å of the H, and a level takes the lower of those in each method unless it says otherwise. That second search mostly began by drawing two metals together as the O between them made way. It had no learned potential, hops or settling, so how fast its form arises is unknown, and charge 0 wasn't started from it. A formation energy has the Fermi level at the conduction edge, counts O from ½O₂ and H from ½H₂ at rest, and has Kumagai and Oba's correction for a charge's images. A level (q/q′) is the Fermi level at which those charges tie. Levels are counted from the same method's conduction edge in the perfect cell, with its atoms at rest, so a negative one is in the gap and a positive one in the band. A site that has no such form, as one that traps nothing, has no value. Two sites of a cell that give the same values, as where they lead to one form, count once. The methods share their sites, so they can agree on a difference that is only the sites' scatter, and the margin is only about one standard error of a difference. From each method's conduction edge, 29 levels lay on average 0.57 eV higher in r²SCAN than in the RPA with G₀W₀'s edge, and 0.40 higher in HSE06 (19 and 14% of G₀W₀'s gap). DD-PBE0's and HISS's differed from the RPA's by 2 and 5% of it (root mean squares), though their gaps are 17% wider. In a larger sample r²SCAN's offset from the RPA was about 60% greater in Ga₂O₃ than in In-rich films, and HSE06's 35% (from seven and eight levels), so both probably understate a fall in levels with Ga. Shallow forms may ionise in a larger cell, and are commonest in films with little Ga. We found no measured thermodynamic level or formation energy of this defect in an amorphous film, so those and their trends with composition are unchecked. r²SCAN and HSE06 make H a shallow donor in crystalline ZnO, In₂O₃ and β-Ga₂O₃, as H or muonium is observed to be, while DD-PBE0 and HISS put its (+1/−1) level 0.3 eV under β-Ga₂O₃'s conduction edge. In dense amorphous InGaZnO₄ each method makes the lowest H⁺ stabler than the lowest H⁻ up to the conduction edge, in all eight cells, and in HSE06 no neutral atom was stable at any of 58 sites, as measured carriers and muons imply. A hydroxyl beside two trapped electrons, which was searched after that check, is stabler than the cell's lowest H⁺ at the edge in one of them in DD-PBE0 and HISS, and in none in r²SCAN or HSE06. With no bar set, H⁻'s filled level there (at the 50 or so sites where it stood out from the valence band) was on average 27% shallower in HSE06 than a measured state that grows with H but may be OH's, and 3 to 6% deeper in HISS and DD-PBE0. Five of hydrogen's harmonic wavenumbers in crystalline ZnO and In₂O₃ were 5.3% from measured ones in r²SCAN (root mean square, with the stretches' anharmonicity taken out), which just misses our bar of 5%. HSE06's gap of amorphous InGaZnO₄ is 21% under measured ones, and DD-PBE0's and HISS's are 8 to 9% over."], "members": [{"member": "In:Ga:Zn = 5:1:3, cooled at 10 K/ps", "note": "Over 23 of 24 sites, with a standard error of about 0.06. At 17 of those 23 sites it rests on a form that is shallow in r²SCAN, with a filled level over the conduction edge or within 0.3 eV of it, and half or more of such forms ionised in a larger cell.", "r²SCAN": 0.99, "HSE06": 0.83, "DD-PBE0": 0.53, "HISS": 0.64, "HSE06, relaxed": 0.79}, {"member": "In:Ga:Zn = 5:1:6, cooled at 10 K/ps", "note": "Over 25 of 28 sites, with a standard error of about 0.09. At 18 of those 25 sites it rests on a form that is shallow in r²SCAN, with a filled level over the conduction edge or within 0.3 eV of it, and half or more of such forms ionised in a larger cell.", "r²SCAN": 0.77, "HSE06": 0.61, "DD-PBE0": 0.29, "HISS": 0.38, "HSE06, relaxed": 0.57}], "agreement": {"margin": 0.13, "all methods": {"on_each_member's_sign": {"agree": 2, "disagree": 0}, "on_each_pair's_order": {"agree": 1, "disagree": 0}}, "HSE06 against r²SCAN": {"on_each_member's_sign": {"agree": 2, "disagree": 0}, "on_each_pair's_order": {"agree": 1, "disagree": 0}, "mean_difference": -0.16, "mean_absolute_difference_as_percent_of_the_mean_size": 18.2, "mean_absolute_difference_in_changes_between_members_as_percent_of_their_mean_size": 0.0}, "DD-PBE0 against r²SCAN": {"on_each_member's_sign": {"agree": 2, "disagree": 0}, "on_each_pair's_order": {"agree": 1, "disagree": 0}, "mean_difference": -0.47, "mean_absolute_difference_as_percent_of_the_mean_size": 53.4, "mean_absolute_difference_in_changes_between_members_as_percent_of_their_mean_size": 9.1}, "HISS against r²SCAN": {"on_each_member's_sign": {"agree": 2, "disagree": 0}, "on_each_pair's_order": {"agree": 1, "disagree": 0}, "mean_difference": -0.37, "mean_absolute_difference_as_percent_of_the_mean_size": 42.0, "mean_absolute_difference_in_changes_between_members_as_percent_of_their_mean_size": 18.2}, "HSE06, relaxed against r²SCAN": {"on_each_member's_sign": {"agree": 2, "disagree": 0}, "on_each_pair's_order": {"agree": 1, "disagree": 0}, "mean_difference": -0.2, "mean_absolute_difference_as_percent_of_the_mean_size": 22.7, "mean_absolute_difference_in_changes_between_members_as_percent_of_their_mean_size": 0.0}}}, {"quantity": "the mean over sites of the highest filled Kohn–Sham level with over 8% on H, where that is near or over the valence edge, at charge −1, from the conduction edge, in eV", "methods_and_checks": ["Plane-wave PAW DFT, in periodic amorphous cells of about 72 metal atoms that a learned potential quenched and r²SCAN relaxed. r²SCAN found the structures, and the hybrids are single points there. DD-PBE0 has 1/ε∞ of exact exchange, and HISS is a double range-separated hybrid. \"HSE06, relaxed\" is no single point, but has each structure converged again in HSE06. At each charge DFT relaxed starting structures about the site, and for a full shell that stayed there a learned potential proposed more. The lowest form at the site was taken, which needn't be the lowest in the cell. Where hops were searched, it then settled, step by step, into any lower minimum that it reaches with its electrons kept, either over less than 0.2 eV or, if that minimum is no hop away, by a way no higher than its lowest hop. Values are for the settled form unless they say otherwise. H was searched throughout one sphere, of radius 3.5 Å about an O, so its forms lie at different places. At +1 it's a hydroxyl. At −1 it was searched as H⁻ on metal, and separately as a hydroxyl beside two electrons that metals trap within 4.2 Å of the H, and a level takes the lower of those in each method unless it says otherwise. That second search mostly began by drawing two metals together as the O between them made way. It had no learned potential, hops or settling, so how fast its form arises is unknown, and charge 0 wasn't started from it. A formation energy has the Fermi level at the conduction edge, counts O from ½O₂ and H from ½H₂ at rest, and has Kumagai and Oba's correction for a charge's images. A level (q/q′) is the Fermi level at which those charges tie. Levels are counted from the same method's conduction edge in the perfect cell, with its atoms at rest, so a negative one is in the gap and a positive one in the band. A site that has no such form, as one that traps nothing, has no value. Two sites of a cell that give the same values, as where they lead to one form, count once. The methods share their sites, so they can agree on a difference that is only the sites' scatter, and the margin is only about one standard error of a difference. From each method's conduction edge, 29 levels lay on average 0.57 eV higher in r²SCAN than in the RPA with G₀W₀'s edge, and 0.40 higher in HSE06 (19 and 14% of G₀W₀'s gap). DD-PBE0's and HISS's differed from the RPA's by 2 and 5% of it (root mean squares), though their gaps are 17% wider. In a larger sample r²SCAN's offset from the RPA was about 60% greater in Ga₂O₃ than in In-rich films, and HSE06's 35% (from seven and eight levels), so both probably understate a fall in levels with Ga. Shallow forms may ionise in a larger cell, and are commonest in films with little Ga. We found no measured thermodynamic level or formation energy of this defect in an amorphous film, so those and their trends with composition are unchecked. r²SCAN and HSE06 make H a shallow donor in crystalline ZnO, In₂O₃ and β-Ga₂O₃, as H or muonium is observed to be, while DD-PBE0 and HISS put its (+1/−1) level 0.3 eV under β-Ga₂O₃'s conduction edge. In dense amorphous InGaZnO₄ each method makes the lowest H⁺ stabler than the lowest H⁻ up to the conduction edge, in all eight cells, and in HSE06 no neutral atom was stable at any of 58 sites, as measured carriers and muons imply. A hydroxyl beside two trapped electrons, which was searched after that check, is stabler than the cell's lowest H⁺ at the edge in one of them in DD-PBE0 and HISS, and in none in r²SCAN or HSE06. With no bar set, H⁻'s filled level there (at the 50 or so sites where it stood out from the valence band) was on average 27% shallower in HSE06 than a measured state that grows with H but may be OH's, and 3 to 6% deeper in HISS and DD-PBE0. Five of hydrogen's harmonic wavenumbers in crystalline ZnO and In₂O₃ were 5.3% from measured ones in r²SCAN (root mean square, with the stretches' anharmonicity taken out), which just misses our bar of 5%. HSE06's gap of amorphous InGaZnO₄ is 21% under measured ones, and DD-PBE0's and HISS's are 8 to 9% over."], "members": [{"member": "In:Ga:Zn = 5:1:3, cooled at 10 K/ps", "note": "Over 20 of 24 sites, with a standard error of about 0.05. It leaves out any site whose level is buried in the valence band in one of these methods, and so may be too shallow.", "r²SCAN": -0.73, "HSE06": -1.6, "DD-PBE0": -2.32, "HISS": -2.37, "HSE06, relaxed": -1.67}, {"member": "In:Ga:Zn = 5:1:6, cooled at 10 K/ps", "note": "Over 21 of 28 sites, with a standard error of about 0.03. It leaves out any site whose level is buried in the valence band in one of these methods, and so may be too shallow.", "r²SCAN": -0.78, "HSE06": -1.71, "DD-PBE0": -2.44, "HISS": -2.5, "HSE06, relaxed": -1.76}], "agreement": {"margin": 0.07, "all methods": {"on_each_member's_sign": {"agree": 2, "disagree": 0}, "on_each_pair's_order": {"agree": 0, "disagree": 0, "too_close_to_tell": 1}}, "HSE06 against r²SCAN": {"on_each_member's_sign": {"agree": 2, "disagree": 0}, "on_each_pair's_order": {"agree": 0, "disagree": 0, "too_close_to_tell": 1}, "mean_difference": -0.9, "mean_absolute_difference_as_percent_of_the_mean_size": 119.2, "mean_absolute_difference_in_changes_between_members_as_percent_of_their_mean_size": null}, "DD-PBE0 against r²SCAN": {"on_each_member's_sign": {"agree": 2, "disagree": 0}, "on_each_pair's_order": {"agree": 0, "disagree": 0, "too_close_to_tell": 1}, "mean_difference": -1.62, "mean_absolute_difference_as_percent_of_the_mean_size": 215.2, "mean_absolute_difference_in_changes_between_members_as_percent_of_their_mean_size": null}, "HISS against r²SCAN": {"on_each_member's_sign": {"agree": 2, "disagree": 0}, "on_each_pair's_order": {"agree": 0, "disagree": 0, "too_close_to_tell": 1}, "mean_difference": -1.68, "mean_absolute_difference_as_percent_of_the_mean_size": 222.5, "mean_absolute_difference_in_changes_between_members_as_percent_of_their_mean_size": null}, "HSE06, relaxed against r²SCAN": {"on_each_member's_sign": {"agree": 2, "disagree": 0}, "on_each_pair's_order": {"agree": 0, "disagree": 0, "too_close_to_tell": 1}, "mean_difference": -0.96, "mean_absolute_difference_as_percent_of_the_mean_size": 127.2, "mean_absolute_difference_in_changes_between_members_as_percent_of_their_mean_size": null}}}, {"quantity": "the mean over sites of the trapped electrons' Kohn–Sham level, where it's the highest filled one, at charge −1, from the conduction edge, in eV", "methods_and_checks": ["Plane-wave PAW DFT, in periodic amorphous cells of about 72 metal atoms that a learned potential quenched and r²SCAN relaxed. r²SCAN found the structures, and the hybrids are single points there. DD-PBE0 has 1/ε∞ of exact exchange, and HISS is a double range-separated hybrid. \"HSE06, relaxed\" is no single point, but has each structure converged again in HSE06. At each charge DFT relaxed starting structures about the site, and for a full shell that stayed there a learned potential proposed more. The lowest form at the site was taken, which needn't be the lowest in the cell. Where hops were searched, it then settled, step by step, into any lower minimum that it reaches with its electrons kept, either over less than 0.2 eV or, if that minimum is no hop away, by a way no higher than its lowest hop. Values are for the settled form unless they say otherwise. H was searched throughout one sphere, of radius 3.5 Å about an O, so its forms lie at different places. At +1 it's a hydroxyl. At −1 it was searched as H⁻ on metal, and separately as a hydroxyl beside two electrons that metals trap within 4.2 Å of the H, and a level takes the lower of those in each method unless it says otherwise. That second search mostly began by drawing two metals together as the O between them made way. It had no learned potential, hops or settling, so how fast its form arises is unknown, and charge 0 wasn't started from it. A formation energy has the Fermi level at the conduction edge, counts O from ½O₂ and H from ½H₂ at rest, and has Kumagai and Oba's correction for a charge's images. A level (q/q′) is the Fermi level at which those charges tie. Levels are counted from the same method's conduction edge in the perfect cell, with its atoms at rest, so a negative one is in the gap and a positive one in the band. A site that has no such form, as one that traps nothing, has no value. Two sites of a cell that give the same values, as where they lead to one form, count once. The methods share their sites, so they can agree on a difference that is only the sites' scatter, and the margin is only about one standard error of a difference. From each method's conduction edge, 29 levels lay on average 0.57 eV higher in r²SCAN than in the RPA with G₀W₀'s edge, and 0.40 higher in HSE06 (19 and 14% of G₀W₀'s gap). DD-PBE0's and HISS's differed from the RPA's by 2 and 5% of it (root mean squares), though their gaps are 17% wider. In a larger sample r²SCAN's offset from the RPA was about 60% greater in Ga₂O₃ than in In-rich films, and HSE06's 35% (from seven and eight levels), so both probably understate a fall in levels with Ga. Shallow forms may ionise in a larger cell, and are commonest in films with little Ga. We found no measured thermodynamic level or formation energy of this defect in an amorphous film, so those and their trends with composition are unchecked. r²SCAN and HSE06 make H a shallow donor in crystalline ZnO, In₂O₃ and β-Ga₂O₃, as H or muonium is observed to be, while DD-PBE0 and HISS put its (+1/−1) level 0.3 eV under β-Ga₂O₃'s conduction edge. In dense amorphous InGaZnO₄ each method makes the lowest H⁺ stabler than the lowest H⁻ up to the conduction edge, in all eight cells, and in HSE06 no neutral atom was stable at any of 58 sites, as measured carriers and muons imply. A hydroxyl beside two trapped electrons, which was searched after that check, is stabler than the cell's lowest H⁺ at the edge in one of them in DD-PBE0 and HISS, and in none in r²SCAN or HSE06. With no bar set, H⁻'s filled level there (at the 50 or so sites where it stood out from the valence band) was on average 27% shallower in HSE06 than a measured state that grows with H but may be OH's, and 3 to 6% deeper in HISS and DD-PBE0. Five of hydrogen's harmonic wavenumbers in crystalline ZnO and In₂O₃ were 5.3% from measured ones in r²SCAN (root mean square, with the stretches' anharmonicity taken out), which just misses our bar of 5%. HSE06's gap of amorphous InGaZnO₄ is 21% under measured ones, and DD-PBE0's and HISS's are 8 to 9% over."], "members": [{"member": "In:Ga:Zn = 5:1:3, cooled at 10 K/ps", "note": "Over 23 of 24 sites, with a standard error of about 0.07. It leaves out any site whose level is buried in the valence band in one of these methods, and so may be too shallow. At 17 of those 23 sites it rests on a form that is shallow in r²SCAN, with a filled level over the conduction edge or within 0.3 eV of it, and half or more of such forms ionised in a larger cell.", "r²SCAN": -0.08, "HSE06": -0.58, "DD-PBE0": -1.25, "HISS": -1.02, "HSE06, relaxed": -0.74}, {"member": "In:Ga:Zn = 5:1:6, cooled at 10 K/ps", "note": "Over 25 of 28 sites, with a standard error of about 0.07. It leaves out any site whose level is buried in the valence band in one of these methods, and so may be too shallow. At 19 of those 25 sites it rests on a form that is shallow in r²SCAN, with a filled level over the conduction edge or within 0.3 eV of it, and half or more of such forms ionised in a larger cell.", "r²SCAN": -0.13, "HSE06": -0.68, "DD-PBE0": -1.37, "HISS": -1.15, "HSE06, relaxed": -0.8}], "agreement": {"margin": 0.1, "all methods": {"on_each_member's_sign": {"agree": 1, "disagree": 0, "too_close_to_tell": 1}, "on_each_pair's_order": {"agree": 0, "disagree": 0, "too_close_to_tell": 1}}, "HSE06 against r²SCAN": {"on_each_member's_sign": {"agree": 1, "disagree": 0, "too_close_to_tell": 1}, "on_each_pair's_order": {"agree": 0, "disagree": 0, "too_close_to_tell": 1}, "mean_difference": -0.525, "mean_absolute_difference_as_percent_of_the_mean_size": 500.0, "mean_absolute_difference_in_changes_between_members_as_percent_of_their_mean_size": null}, "DD-PBE0 against r²SCAN": {"on_each_member's_sign": {"agree": 1, "disagree": 0, "too_close_to_tell": 1}, "on_each_pair's_order": {"agree": 0, "disagree": 0, "too_close_to_tell": 1}, "mean_difference": -1.21, "mean_absolute_difference_as_percent_of_the_mean_size": 1147.6, "mean_absolute_difference_in_changes_between_members_as_percent_of_their_mean_size": null}, "HISS against r²SCAN": {"on_each_member's_sign": {"agree": 1, "disagree": 0, "too_close_to_tell": 1}, "on_each_pair's_order": {"agree": 0, "disagree": 0, "too_close_to_tell": 1}, "mean_difference": -0.98, "mean_absolute_difference_as_percent_of_the_mean_size": 933.3, "mean_absolute_difference_in_changes_between_members_as_percent_of_their_mean_size": null}, "HSE06, relaxed against r²SCAN": {"on_each_member's_sign": {"agree": 1, "disagree": 0, "too_close_to_tell": 1}, "on_each_pair's_order": {"agree": 0, "disagree": 0, "too_close_to_tell": 1}, "mean_difference": -0.665, "mean_absolute_difference_as_percent_of_the_mean_size": 633.3, "mean_absolute_difference_in_changes_between_members_as_percent_of_their_mean_size": null}}}, {"quantity": "the mean over sites of the level (+1/−1) from the conduction edge with H⁻ alone at −1, in eV", "methods_and_checks": ["Plane-wave PAW DFT, in periodic amorphous cells of about 72 metal atoms that a learned potential quenched and r²SCAN relaxed. r²SCAN found the structures, and the hybrids are single points there. DD-PBE0 has 1/ε∞ of exact exchange, and HISS is a double range-separated hybrid. \"HSE06, relaxed\" is no single point, but has each structure converged again in HSE06. At each charge DFT relaxed starting structures about the site, and for a full shell that stayed there a learned potential proposed more. The lowest form at the site was taken, which needn't be the lowest in the cell. Where hops were searched, it then settled, step by step, into any lower minimum that it reaches with its electrons kept, either over less than 0.2 eV or, if that minimum is no hop away, by a way no higher than its lowest hop. Values are for the settled form unless they say otherwise. H was searched throughout one sphere, of radius 3.5 Å about an O, so its forms lie at different places. At +1 it's a hydroxyl. At −1 it was searched as H⁻ on metal, and separately as a hydroxyl beside two electrons that metals trap within 4.2 Å of the H, and a level takes the lower of those in each method unless it says otherwise. That second search mostly began by drawing two metals together as the O between them made way. It had no learned potential, hops or settling, so how fast its form arises is unknown, and charge 0 wasn't started from it. A formation energy has the Fermi level at the conduction edge, counts O from ½O₂ and H from ½H₂ at rest, and has Kumagai and Oba's correction for a charge's images. A level (q/q′) is the Fermi level at which those charges tie. Levels are counted from the same method's conduction edge in the perfect cell, with its atoms at rest, so a negative one is in the gap and a positive one in the band. A site that has no such form, as one that traps nothing, has no value. Two sites of a cell that give the same values, as where they lead to one form, count once. The methods share their sites, so they can agree on a difference that is only the sites' scatter, and the margin is only about one standard error of a difference. From each method's conduction edge, 29 levels lay on average 0.57 eV higher in r²SCAN than in the RPA with G₀W₀'s edge, and 0.40 higher in HSE06 (19 and 14% of G₀W₀'s gap). DD-PBE0's and HISS's differed from the RPA's by 2 and 5% of it (root mean squares), though their gaps are 17% wider. In a larger sample r²SCAN's offset from the RPA was about 60% greater in Ga₂O₃ than in In-rich films, and HSE06's 35% (from seven and eight levels), so both probably understate a fall in levels with Ga. Shallow forms may ionise in a larger cell, and are commonest in films with little Ga. We found no measured thermodynamic level or formation energy of this defect in an amorphous film, so those and their trends with composition are unchecked. r²SCAN and HSE06 make H a shallow donor in crystalline ZnO, In₂O₃ and β-Ga₂O₃, as H or muonium is observed to be, while DD-PBE0 and HISS put its (+1/−1) level 0.3 eV under β-Ga₂O₃'s conduction edge. In dense amorphous InGaZnO₄ each method makes the lowest H⁺ stabler than the lowest H⁻ up to the conduction edge, in all eight cells, and in HSE06 no neutral atom was stable at any of 58 sites, as measured carriers and muons imply. A hydroxyl beside two trapped electrons, which was searched after that check, is stabler than the cell's lowest H⁺ at the edge in one of them in DD-PBE0 and HISS, and in none in r²SCAN or HSE06. With no bar set, H⁻'s filled level there (at the 50 or so sites where it stood out from the valence band) was on average 27% shallower in HSE06 than a measured state that grows with H but may be OH's, and 3 to 6% deeper in HISS and DD-PBE0. Five of hydrogen's harmonic wavenumbers in crystalline ZnO and In₂O₃ were 5.3% from measured ones in r²SCAN (root mean square, with the stretches' anharmonicity taken out), which just misses our bar of 5%. HSE06's gap of amorphous InGaZnO₄ is 21% under measured ones, and DD-PBE0's and HISS's are 8 to 9% over."], "members": [{"member": "In:Ga:Zn = 5:1:3, cooled at 10 K/ps", "note": "Over 22 of 24 sites, with a standard error of about 0.04.", "r²SCAN": 1.36, "HSE06": 1.24, "DD-PBE0": 0.92, "HISS": 0.9, "HSE06, relaxed": 1.2}, {"member": "In:Ga:Zn = 5:1:6, cooled at 10 K/ps", "note": "Over 27 of 28 sites, with a standard error of about 0.03.", "r²SCAN": 1.21, "HSE06": 1.07, "DD-PBE0": 0.74, "HISS": 0.73, "HSE06, relaxed": 1.03}], "agreement": {"margin": 0.06, "all methods": {"on_each_member's_sign": {"agree": 2, "disagree": 0}, "on_each_pair's_order": {"agree": 1, "disagree": 0}}, "HSE06 against r²SCAN": {"on_each_member's_sign": {"agree": 2, "disagree": 0}, "on_each_pair's_order": {"agree": 1, "disagree": 0}, "mean_difference": -0.13, "mean_absolute_difference_as_percent_of_the_mean_size": 10.1, "mean_absolute_difference_in_changes_between_members_as_percent_of_their_mean_size": 13.3}, "DD-PBE0 against r²SCAN": {"on_each_member's_sign": {"agree": 2, "disagree": 0}, "on_each_pair's_order": {"agree": 1, "disagree": 0}, "mean_difference": -0.455, "mean_absolute_difference_as_percent_of_the_mean_size": 35.4, "mean_absolute_difference_in_changes_between_members_as_percent_of_their_mean_size": 20.0}, "HISS against r²SCAN": {"on_each_member's_sign": {"agree": 2, "disagree": 0}, "on_each_pair's_order": {"agree": 1, "disagree": 0}, "mean_difference": -0.47, "mean_absolute_difference_as_percent_of_the_mean_size": 36.6, "mean_absolute_difference_in_changes_between_members_as_percent_of_their_mean_size": 13.3}, "HSE06, relaxed against r²SCAN": {"on_each_member's_sign": {"agree": 2, "disagree": 0}, "on_each_pair's_order": {"agree": 1, "disagree": 0}, "mean_difference": -0.17, "mean_absolute_difference_as_percent_of_the_mean_size": 13.2, "mean_absolute_difference_in_changes_between_members_as_percent_of_their_mean_size": 13.3}}}, {"quantity": "the mean over sites of the formation energy at charge −1 with H⁻ alone, in eV", "methods_and_checks": ["Plane-wave PAW DFT, in periodic amorphous cells of about 72 metal atoms that a learned potential quenched and r²SCAN relaxed. r²SCAN found the structures, and the hybrids are single points there. DD-PBE0 has 1/ε∞ of exact exchange, and HISS is a double range-separated hybrid. \"HSE06, relaxed\" is no single point, but has each structure converged again in HSE06. At each charge DFT relaxed starting structures about the site, and for a full shell that stayed there a learned potential proposed more. The lowest form at the site was taken, which needn't be the lowest in the cell. Where hops were searched, it then settled, step by step, into any lower minimum that it reaches with its electrons kept, either over less than 0.2 eV or, if that minimum is no hop away, by a way no higher than its lowest hop. Values are for the settled form unless they say otherwise. H was searched throughout one sphere, of radius 3.5 Å about an O, so its forms lie at different places. At +1 it's a hydroxyl. At −1 it was searched as H⁻ on metal, and separately as a hydroxyl beside two electrons that metals trap within 4.2 Å of the H, and a level takes the lower of those in each method unless it says otherwise. That second search mostly began by drawing two metals together as the O between them made way. It had no learned potential, hops or settling, so how fast its form arises is unknown, and charge 0 wasn't started from it. A formation energy has the Fermi level at the conduction edge, counts O from ½O₂ and H from ½H₂ at rest, and has Kumagai and Oba's correction for a charge's images. A level (q/q′) is the Fermi level at which those charges tie. Levels are counted from the same method's conduction edge in the perfect cell, with its atoms at rest, so a negative one is in the gap and a positive one in the band. A site that has no such form, as one that traps nothing, has no value. Two sites of a cell that give the same values, as where they lead to one form, count once. The methods share their sites, so they can agree on a difference that is only the sites' scatter, and the margin is only about one standard error of a difference. From each method's conduction edge, 29 levels lay on average 0.57 eV higher in r²SCAN than in the RPA with G₀W₀'s edge, and 0.40 higher in HSE06 (19 and 14% of G₀W₀'s gap). DD-PBE0's and HISS's differed from the RPA's by 2 and 5% of it (root mean squares), though their gaps are 17% wider. In a larger sample r²SCAN's offset from the RPA was about 60% greater in Ga₂O₃ than in In-rich films, and HSE06's 35% (from seven and eight levels), so both probably understate a fall in levels with Ga. Shallow forms may ionise in a larger cell, and are commonest in films with little Ga. We found no measured thermodynamic level or formation energy of this defect in an amorphous film, so those and their trends with composition are unchecked. r²SCAN and HSE06 make H a shallow donor in crystalline ZnO, In₂O₃ and β-Ga₂O₃, as H or muonium is observed to be, while DD-PBE0 and HISS put its (+1/−1) level 0.3 eV under β-Ga₂O₃'s conduction edge. In dense amorphous InGaZnO₄ each method makes the lowest H⁺ stabler than the lowest H⁻ up to the conduction edge, in all eight cells, and in HSE06 no neutral atom was stable at any of 58 sites, as measured carriers and muons imply. A hydroxyl beside two trapped electrons, which was searched after that check, is stabler than the cell's lowest H⁺ at the edge in one of them in DD-PBE0 and HISS, and in none in r²SCAN or HSE06. With no bar set, H⁻'s filled level there (at the 50 or so sites where it stood out from the valence band) was on average 27% shallower in HSE06 than a measured state that grows with H but may be OH's, and 3 to 6% deeper in HISS and DD-PBE0. Five of hydrogen's harmonic wavenumbers in crystalline ZnO and In₂O₃ were 5.3% from measured ones in r²SCAN (root mean square, with the stretches' anharmonicity taken out), which just misses our bar of 5%. HSE06's gap of amorphous InGaZnO₄ is 21% under measured ones, and DD-PBE0's and HISS's are 8 to 9% over."], "members": [{"member": "In:Ga:Zn = 5:1:3, cooled at 10 K/ps", "note": "Over 24 of 24 sites, with a standard error of about 0.04.", "r²SCAN": 1.54, "HSE06": 1.41, "DD-PBE0": 1.08, "HISS": 1.03, "HSE06, relaxed": 1.37}, {"member": "In:Ga:Zn = 5:1:6, cooled at 10 K/ps", "note": "Over 28 of 28 sites, with a standard error of about 0.06.", "r²SCAN": 1.32, "HSE06": 1.21, "DD-PBE0": 0.87, "HISS": 0.84, "HSE06, relaxed": 1.17}], "agreement": {"margin": 0.08, "all methods": {"on_each_member's_sign": {"agree": 2, "disagree": 0}, "on_each_pair's_order": {"agree": 1, "disagree": 0}}, "HSE06 against r²SCAN": {"on_each_member's_sign": {"agree": 2, "disagree": 0}, "on_each_pair's_order": {"agree": 1, "disagree": 0}, "mean_difference": -0.12, "mean_absolute_difference_as_percent_of_the_mean_size": 8.4, "mean_absolute_difference_in_changes_between_members_as_percent_of_their_mean_size": 9.1}, "DD-PBE0 against r²SCAN": {"on_each_member's_sign": {"agree": 2, "disagree": 0}, "on_each_pair's_order": {"agree": 1, "disagree": 0}, "mean_difference": -0.455, "mean_absolute_difference_as_percent_of_the_mean_size": 31.8, "mean_absolute_difference_in_changes_between_members_as_percent_of_their_mean_size": 4.5}, "HISS against r²SCAN": {"on_each_member's_sign": {"agree": 2, "disagree": 0}, "on_each_pair's_order": {"agree": 1, "disagree": 0}, "mean_difference": -0.495, "mean_absolute_difference_as_percent_of_the_mean_size": 34.6, "mean_absolute_difference_in_changes_between_members_as_percent_of_their_mean_size": 13.6}, "HSE06, relaxed against r²SCAN": {"on_each_member's_sign": {"agree": 2, "disagree": 0}, "on_each_pair's_order": {"agree": 1, "disagree": 0}, "mean_difference": -0.16, "mean_absolute_difference_as_percent_of_the_mean_size": 11.2, "mean_absolute_difference_in_changes_between_members_as_percent_of_their_mean_size": 9.1}}}, {"quantity": "the mean over sites of the energy at charge −1 of the hydroxyl beside trapped electrons, over H⁻'s, in eV", "methods_and_checks": ["Plane-wave PAW DFT, in periodic amorphous cells of about 72 metal atoms that a learned potential quenched and r²SCAN relaxed. r²SCAN found the structures, and the hybrids are single points there. DD-PBE0 has 1/ε∞ of exact exchange, and HISS is a double range-separated hybrid. \"HSE06, relaxed\" is no single point, but has each structure converged again in HSE06. At each charge DFT relaxed starting structures about the site, and for a full shell that stayed there a learned potential proposed more. The lowest form at the site was taken, which needn't be the lowest in the cell. Where hops were searched, it then settled, step by step, into any lower minimum that it reaches with its electrons kept, either over less than 0.2 eV or, if that minimum is no hop away, by a way no higher than its lowest hop. Values are for the settled form unless they say otherwise. H was searched throughout one sphere, of radius 3.5 Å about an O, so its forms lie at different places. At +1 it's a hydroxyl. At −1 it was searched as H⁻ on metal, and separately as a hydroxyl beside two electrons that metals trap within 4.2 Å of the H, and a level takes the lower of those in each method unless it says otherwise. That second search mostly began by drawing two metals together as the O between them made way. It had no learned potential, hops or settling, so how fast its form arises is unknown, and charge 0 wasn't started from it. A formation energy has the Fermi level at the conduction edge, counts O from ½O₂ and H from ½H₂ at rest, and has Kumagai and Oba's correction for a charge's images. A level (q/q′) is the Fermi level at which those charges tie. Levels are counted from the same method's conduction edge in the perfect cell, with its atoms at rest, so a negative one is in the gap and a positive one in the band. A site that has no such form, as one that traps nothing, has no value. Two sites of a cell that give the same values, as where they lead to one form, count once. The methods share their sites, so they can agree on a difference that is only the sites' scatter, and the margin is only about one standard error of a difference. From each method's conduction edge, 29 levels lay on average 0.57 eV higher in r²SCAN than in the RPA with G₀W₀'s edge, and 0.40 higher in HSE06 (19 and 14% of G₀W₀'s gap). DD-PBE0's and HISS's differed from the RPA's by 2 and 5% of it (root mean squares), though their gaps are 17% wider. In a larger sample r²SCAN's offset from the RPA was about 60% greater in Ga₂O₃ than in In-rich films, and HSE06's 35% (from seven and eight levels), so both probably understate a fall in levels with Ga. Shallow forms may ionise in a larger cell, and are commonest in films with little Ga. We found no measured thermodynamic level or formation energy of this defect in an amorphous film, so those and their trends with composition are unchecked. r²SCAN and HSE06 make H a shallow donor in crystalline ZnO, In₂O₃ and β-Ga₂O₃, as H or muonium is observed to be, while DD-PBE0 and HISS put its (+1/−1) level 0.3 eV under β-Ga₂O₃'s conduction edge. In dense amorphous InGaZnO₄ each method makes the lowest H⁺ stabler than the lowest H⁻ up to the conduction edge, in all eight cells, and in HSE06 no neutral atom was stable at any of 58 sites, as measured carriers and muons imply. A hydroxyl beside two trapped electrons, which was searched after that check, is stabler than the cell's lowest H⁺ at the edge in one of them in DD-PBE0 and HISS, and in none in r²SCAN or HSE06. With no bar set, H⁻'s filled level there (at the 50 or so sites where it stood out from the valence band) was on average 27% shallower in HSE06 than a measured state that grows with H but may be OH's, and 3 to 6% deeper in HISS and DD-PBE0. Five of hydrogen's harmonic wavenumbers in crystalline ZnO and In₂O₃ were 5.3% from measured ones in r²SCAN (root mean square, with the stretches' anharmonicity taken out), which just misses our bar of 5%. HSE06's gap of amorphous InGaZnO₄ is 21% under measured ones, and DD-PBE0's and HISS's are 8 to 9% over."], "members": [{"member": "In:Ga:Zn = 5:1:3, cooled at 10 K/ps", "note": "Over 23 of 24 sites, with a standard error of about 0.07. At 17 of those 23 sites it rests on a form that is shallow in r²SCAN, with a filled level over the conduction edge or within 0.3 eV of it, and half or more of such forms ionised in a larger cell.", "r²SCAN": -0.55, "HSE06": -0.57, "DD-PBE0": -0.55, "HISS": -0.36, "HSE06, relaxed": -0.58}, {"member": "In:Ga:Zn = 5:1:6, cooled at 10 K/ps", "note": "Over 25 of 28 sites, with a standard error of about 0.08. At 19 of those 25 sites it rests on a form that is shallow in r²SCAN, with a filled level over the conduction edge or within 0.3 eV of it, and half or more of such forms ionised in a larger cell.", "r²SCAN": -0.53, "HSE06": -0.58, "DD-PBE0": -0.56, "HISS": -0.42, "HSE06, relaxed": -0.58}], "agreement": {"margin": 0.11, "all methods": {"on_each_member's_sign": {"agree": 2, "disagree": 0}, "on_each_pair's_order": {"agree": 0, "disagree": 0, "too_close_to_tell": 1}}, "HSE06 against r²SCAN": {"on_each_member's_sign": {"agree": 2, "disagree": 0}, "on_each_pair's_order": {"agree": 0, "disagree": 0, "too_close_to_tell": 1}, "mean_difference": -0.035, "mean_absolute_difference_as_percent_of_the_mean_size": 6.5, "mean_absolute_difference_in_changes_between_members_as_percent_of_their_mean_size": null}, "DD-PBE0 against r²SCAN": {"on_each_member's_sign": {"agree": 2, "disagree": 0}, "on_each_pair's_order": {"agree": 0, "disagree": 0, "too_close_to_tell": 1}, "mean_difference": -0.015, "mean_absolute_difference_as_percent_of_the_mean_size": 2.8, "mean_absolute_difference_in_changes_between_members_as_percent_of_their_mean_size": null}, "HISS against r²SCAN": {"on_each_member's_sign": {"agree": 2, "disagree": 0}, "on_each_pair's_order": {"agree": 0, "disagree": 0, "too_close_to_tell": 1}, "mean_difference": 0.15, "mean_absolute_difference_as_percent_of_the_mean_size": 27.8, "mean_absolute_difference_in_changes_between_members_as_percent_of_their_mean_size": null}, "HSE06, relaxed against r²SCAN": {"on_each_member's_sign": {"agree": 2, "disagree": 0}, "on_each_pair's_order": {"agree": 0, "disagree": 0, "too_close_to_tell": 1}, "mean_difference": -0.04, "mean_absolute_difference_as_percent_of_the_mean_size": 7.4, "mean_absolute_difference_in_changes_between_members_as_percent_of_their_mean_size": null}}}, {"quantity": "the mean over sites of the barrier of the lowest hop found at charge +1 (the proton moves to another O), in eV", "methods_and_checks": ["Plane-wave PAW DFT, in periodic amorphous cells of about 72 metal atoms that a learned potential quenched and r²SCAN relaxed. r²SCAN found the structures, and the hybrids are single points there. DD-PBE0 has 1/ε∞ of exact exchange, and HISS is a double range-separated hybrid. \"HSE06, relaxed\" is no single point, but has each structure converged again in HSE06. At each charge DFT relaxed starting structures about the site, and for a full shell that stayed there a learned potential proposed more. The lowest form at the site was taken, which needn't be the lowest in the cell. Where hops were searched, it then settled, step by step, into any lower minimum that it reaches with its electrons kept, either over less than 0.2 eV or, if that minimum is no hop away, by a way no higher than its lowest hop. Values are for the settled form unless they say otherwise. H was searched throughout one sphere, of radius 3.5 Å about an O, so its forms lie at different places. At +1 it's a hydroxyl. At −1 it was searched as H⁻ on metal, and separately as a hydroxyl beside two electrons that metals trap within 4.2 Å of the H, and a level takes the lower of those in each method unless it says otherwise. That second search mostly began by drawing two metals together as the O between them made way. It had no learned potential, hops or settling, so how fast its form arises is unknown, and charge 0 wasn't started from it. A hop moves an O or H by over 1.5 Å to another site, or changes what an H is bonded to. It keeps any trapped electrons at every minimum and saddle on its way, and in r²SCAN has a barrier back of at least 0.15 eV. Its barrier is r²SCAN's highest saddle over the start, with no zero-point energy or correction for images. Where it has several, those within 0.1 eV of that one were tested too, and some lower ones, as where its prefactor is large. Its rate adds the waiting time over any of them that lengthens the wait by a quarter or more in some method. An untested one may still be the slowest. A rate is along that one way, and counts no time in any minimum but the start. A hop's end may fall further. A single hop may be undone, so these aren't the activation energies of diffusion. A hop is a site's lowest of its sort in r²SCAN, even where the defect would sooner ionise. A site has no value where none of that sort was converged, and may have none where its search suggests a lower one, so those that have one needn't be typical. Nor has it one in a method in which the hop is shallow, with a filled level at its start or a counted saddle over the conduction edge or within 0.3 eV of it. Two sites of a cell that give the same values, as where they lead to one form, count once. The methods share their sites, so they can agree on a difference that is only the sites' scatter, and the margin is only about one standard error of a difference. Against the RPA at the same structures, 36 barriers of defects with H were on average 12% lower in r²SCAN, and 7 to 8% in HSE06 and DD-PBE0, while HISS's scattered by 12%. For 24 of bare vacancies, the root mean square difference was 5% in HSE06 and DD-PBE0, 10% in r²SCAN and 14% in HISS. Converged again in cells eight times as large, in r²SCAN at the lower cutoff, 61 barriers moved by 0.10 eV (root mean square; 12% of their mean), and most where the defect rearranges the film widely. Nine more had saddles whose filled level lay over r²SCAN's conduction edge or within 0.3 eV of it, and at least four of those ionised. Even with their electrons kept at the defect, the nine fell by 25% on average (17% in HSE06 at those structures), and two by over 75%. We found no measurement of single hops in a film, or of H⁻'s, so only H⁺'s long-range diffusion was tested. For H⁺ in crystalline In₂O₃, HSE06's diffusivity at 450 °C was 6 times the measured one, within our bar of 30 times, but its activation energy was 44% (0.21 eV) too high, which misses our bar of 25%. In amorphous InGaZnO₄, HSE06's diffusivity (a geometric mean of eight cells) was off from four measured ones by a factor of 12 (from the logarithms' root mean square), within the bar of 30, being about 12 times too low at 100 °C and 19 times too high at 400. Its activation energy was 54% (0.44 eV) over the slope through those four, which misses the bar of 25%, and the other methods' were 46 to 68% over. The search was widened after the first comparison, in which HSE06 had a factor of 14 and 61%. The four are from one study, by way of a later paper's figure, of films rich in H whose ratio we took to be 1:1:1, and don't lie on one line: deuterium's slope up to 200 °C is 0.89 eV, and H's from 300 °C is 1.29. In crystalline ZnO, where we set no bar as measured slopes disagree, HSE06's diffusivity at 300 °C was about 85 times two measured ones, which traps may lower. Models of films' anneals and transistors' drift that were built on like calculations have missed their tests against measurements."], "members": [{"member": "In:Ga:Zn = 5:1:3, cooled at 10 K/ps", "note": "Over 19 of 24 sites, with a standard error of about 0.05.", "r²SCAN": 0.69, "HSE06": 0.72, "DD-PBE0": 0.73, "HISS": 0.8, "HSE06, relaxed": 0.72}, {"member": "In:Ga:Zn = 5:1:6, cooled at 10 K/ps", "note": "Over 26 of 28 sites, with a standard error of about 0.05.", "r²SCAN": 0.57, "HSE06": 0.6, "DD-PBE0": 0.61, "HISS": 0.67, "HSE06, relaxed": 0.6}], "agreement": {"margin": 0.07, "all methods": {"on_each_member's_sign": {"agree": 2, "disagree": 0}, "on_each_pair's_order": {"agree": 1, "disagree": 0}}, "HSE06 against r²SCAN": {"on_each_member's_sign": {"agree": 2, "disagree": 0}, "on_each_pair's_order": {"agree": 1, "disagree": 0}, "mean_difference": 0.03, "mean_absolute_difference_as_percent_of_the_mean_size": 4.8, "mean_absolute_difference_in_changes_between_members_as_percent_of_their_mean_size": 0.0}, "DD-PBE0 against r²SCAN": {"on_each_member's_sign": {"agree": 2, "disagree": 0}, "on_each_pair's_order": {"agree": 1, "disagree": 0}, "mean_difference": 0.04, "mean_absolute_difference_as_percent_of_the_mean_size": 6.3, "mean_absolute_difference_in_changes_between_members_as_percent_of_their_mean_size": 0.0}, "HISS against r²SCAN": {"on_each_member's_sign": {"agree": 2, "disagree": 0}, "on_each_pair's_order": {"agree": 1, "disagree": 0}, "mean_difference": 0.105, "mean_absolute_difference_as_percent_of_the_mean_size": 16.7, "mean_absolute_difference_in_changes_between_members_as_percent_of_their_mean_size": 8.3}, "HSE06, relaxed against r²SCAN": {"on_each_member's_sign": {"agree": 2, "disagree": 0}, "on_each_pair's_order": {"agree": 1, "disagree": 0}, "mean_difference": 0.03, "mean_absolute_difference_as_percent_of_the_mean_size": 4.8, "mean_absolute_difference_in_changes_between_members_as_percent_of_their_mean_size": 0.0}}}, {"quantity": "the mean over sites of log10 of the rate per second of the lowest hop found at charge +1 (the proton moves to another O), at 400 °C", "methods_and_checks": ["Plane-wave PAW DFT, in periodic amorphous cells of about 72 metal atoms that a learned potential quenched and r²SCAN relaxed. r²SCAN found the structures, and the hybrids are single points there. DD-PBE0 has 1/ε∞ of exact exchange, and HISS is a double range-separated hybrid. \"HSE06, relaxed\" is no single point, but has each structure converged again in HSE06. At each charge DFT relaxed starting structures about the site, and for a full shell that stayed there a learned potential proposed more. The lowest form at the site was taken, which needn't be the lowest in the cell. Where hops were searched, it then settled, step by step, into any lower minimum that it reaches with its electrons kept, either over less than 0.2 eV or, if that minimum is no hop away, by a way no higher than its lowest hop. Values are for the settled form unless they say otherwise. H was searched throughout one sphere, of radius 3.5 Å about an O, so its forms lie at different places. At +1 it's a hydroxyl. At −1 it was searched as H⁻ on metal, and separately as a hydroxyl beside two electrons that metals trap within 4.2 Å of the H, and a level takes the lower of those in each method unless it says otherwise. That second search mostly began by drawing two metals together as the O between them made way. It had no learned potential, hops or settling, so how fast its form arises is unknown, and charge 0 wasn't started from it. A hop moves an O or H by over 1.5 Å to another site, or changes what an H is bonded to. It keeps any trapped electrons at every minimum and saddle on its way, and in r²SCAN has a barrier back of at least 0.15 eV. Its barrier is r²SCAN's highest saddle over the start, with no zero-point energy or correction for images. Where it has several, those within 0.1 eV of that one were tested too, and some lower ones, as where its prefactor is large. Its rate adds the waiting time over any of them that lengthens the wait by a quarter or more in some method. An untested one may still be the slowest. A rate is along that one way, and counts no time in any minimum but the start. A hop's end may fall further. A single hop may be undone, so these aren't the activation energies of diffusion. A hop is a site's lowest of its sort in r²SCAN, even where the defect would sooner ionise. A site has no value where none of that sort was converged, and may have none where its search suggests a lower one, so those that have one needn't be typical. Nor has it one in a method in which the hop is shallow, with a filled level at its start or a counted saddle over the conduction edge or within 0.3 eV of it. Rates are from harmonic transition-state theory with quantum modes and no thermal expansion, times Skodje and Truhlar's tunnelling factor for a parabolic barrier. A prefactor is one saddle's rate divided by exp(−barrier/kT), so it includes the zero-point energy, which the barrier leaves out. Every method's rate has r²SCAN's prefactor, in which any other mode within 15 cm⁻¹ of zero counts as 15. Two sites of a cell that give the same values, as where they lead to one form, count once. The methods share their sites, so they can agree on a difference that is only the sites' scatter, and the margin is only about one standard error of a difference. Against the RPA at the same structures, 36 barriers of defects with H were on average 12% lower in r²SCAN, and 7 to 8% in HSE06 and DD-PBE0, while HISS's scattered by 12%. For 24 of bare vacancies, the root mean square difference was 5% in HSE06 and DD-PBE0, 10% in r²SCAN and 14% in HISS. Converged again in cells eight times as large, in r²SCAN at the lower cutoff, 61 barriers moved by 0.10 eV (root mean square; 12% of their mean), and most where the defect rearranges the film widely. Nine more had saddles whose filled level lay over r²SCAN's conduction edge or within 0.3 eV of it, and at least four of those ionised. Even with their electrons kept at the defect, the nine fell by 25% on average (17% in HSE06 at those structures), and two by over 75%. We found no measurement of single hops in a film, or of H⁻'s, so only H⁺'s long-range diffusion was tested. For H⁺ in crystalline In₂O₃, HSE06's diffusivity at 450 °C was 6 times the measured one, within our bar of 30 times, but its activation energy was 44% (0.21 eV) too high, which misses our bar of 25%. In amorphous InGaZnO₄, HSE06's diffusivity (a geometric mean of eight cells) was off from four measured ones by a factor of 12 (from the logarithms' root mean square), within the bar of 30, being about 12 times too low at 100 °C and 19 times too high at 400. Its activation energy was 54% (0.44 eV) over the slope through those four, which misses the bar of 25%, and the other methods' were 46 to 68% over. The search was widened after the first comparison, in which HSE06 had a factor of 14 and 61%. The four are from one study, by way of a later paper's figure, of films rich in H whose ratio we took to be 1:1:1, and don't lie on one line: deuterium's slope up to 200 °C is 0.89 eV, and H's from 300 °C is 1.29. In crystalline ZnO, where we set no bar as measured slopes disagree, HSE06's diffusivity at 300 °C was about 85 times two measured ones, which traps may lower. Models of films' anneals and transistors' drift that were built on like calculations have missed their tests against measurements."], "members": [{"member": "In:Ga:Zn = 5:1:3, cooled at 10 K/ps", "note": "Over 19 of 24 sites, with a standard error of about 0.39. At 1 of the 24 sites the hop is too fast for the theory in some method, and the mean takes its formula's rate all the same, up to kT/h.", "r²SCAN": 8.6, "HSE06": 8.3, "DD-PBE0": 8.3, "HISS": 7.8, "HSE06, relaxed": 8.4}, {"member": "In:Ga:Zn = 5:1:6, cooled at 10 K/ps", "note": "Over 26 of 28 sites, with a standard error of about 0.32. At 1 of the 28 sites the hop is too fast for the theory in some method, and the mean takes its formula's rate all the same, up to kT/h.", "r²SCAN": 9.3, "HSE06": 9.1, "DD-PBE0": 9.1, "HISS": 8.6, "HSE06, relaxed": 9.1}], "agreement": {"margin": 0.56, "all methods": {"on_each_member's_sign": {"agree": 2, "disagree": 0}, "on_each_pair's_order": {"agree": 1, "disagree": 0}}, "HSE06 against r²SCAN": {"on_each_member's_sign": {"agree": 2, "disagree": 0}, "on_each_pair's_order": {"agree": 1, "disagree": 0}, "mean_difference": -0.25, "mean_absolute_difference_as_percent_of_the_mean_size": 2.8, "mean_absolute_difference_in_changes_between_members_as_percent_of_their_mean_size": 14.3}, "DD-PBE0 against r²SCAN": {"on_each_member's_sign": {"agree": 2, "disagree": 0}, "on_each_pair's_order": {"agree": 1, "disagree": 0}, "mean_difference": -0.25, "mean_absolute_difference_as_percent_of_the_mean_size": 2.8, "mean_absolute_difference_in_changes_between_members_as_percent_of_their_mean_size": 14.3}, "HISS against r²SCAN": {"on_each_member's_sign": {"agree": 2, "disagree": 0}, "on_each_pair's_order": {"agree": 1, "disagree": 0}, "mean_difference": -0.75, "mean_absolute_difference_as_percent_of_the_mean_size": 8.4, "mean_absolute_difference_in_changes_between_members_as_percent_of_their_mean_size": 14.3}, "HSE06, relaxed against r²SCAN": {"on_each_member's_sign": {"agree": 2, "disagree": 0}, "on_each_pair's_order": {"agree": 1, "disagree": 0}, "mean_difference": -0.2, "mean_absolute_difference_as_percent_of_the_mean_size": 2.2, "mean_absolute_difference_in_changes_between_members_as_percent_of_their_mean_size": 0.0}}}, {"quantity": "the mean over sites of the barrier of the lowest hop found at charge −1 (H moves among the metals), in eV", "methods_and_checks": ["Plane-wave PAW DFT, in periodic amorphous cells of about 72 metal atoms that a learned potential quenched and r²SCAN relaxed. r²SCAN found the structures, and the hybrids are single points there. DD-PBE0 has 1/ε∞ of exact exchange, and HISS is a double range-separated hybrid. \"HSE06, relaxed\" is no single point, but has each structure converged again in HSE06. At each charge DFT relaxed starting structures about the site, and for a full shell that stayed there a learned potential proposed more. The lowest form at the site was taken, which needn't be the lowest in the cell. Where hops were searched, it then settled, step by step, into any lower minimum that it reaches with its electrons kept, either over less than 0.2 eV or, if that minimum is no hop away, by a way no higher than its lowest hop. Values are for the settled form unless they say otherwise. H was searched throughout one sphere, of radius 3.5 Å about an O, so its forms lie at different places. At +1 it's a hydroxyl. At −1 it was searched as H⁻ on metal, and separately as a hydroxyl beside two electrons that metals trap within 4.2 Å of the H, and a level takes the lower of those in each method unless it says otherwise. That second search mostly began by drawing two metals together as the O between them made way. It had no learned potential, hops or settling, so how fast its form arises is unknown, and charge 0 wasn't started from it. A hop moves an O or H by over 1.5 Å to another site, or changes what an H is bonded to. It keeps any trapped electrons at every minimum and saddle on its way, and in r²SCAN has a barrier back of at least 0.15 eV. Its barrier is r²SCAN's highest saddle over the start, with no zero-point energy or correction for images. Where it has several, those within 0.1 eV of that one were tested too, and some lower ones, as where its prefactor is large. Its rate adds the waiting time over any of them that lengthens the wait by a quarter or more in some method. An untested one may still be the slowest. A rate is along that one way, and counts no time in any minimum but the start. A hop's end may fall further. A single hop may be undone, so these aren't the activation energies of diffusion. A hop is a site's lowest of its sort in r²SCAN, even where the defect would sooner ionise. A site has no value where none of that sort was converged, and may have none where its search suggests a lower one, so those that have one needn't be typical. Nor has it one in a method in which the hop is shallow, with a filled level at its start or a counted saddle over the conduction edge or within 0.3 eV of it. Two sites of a cell that give the same values, as where they lead to one form, count once. The methods share their sites, so they can agree on a difference that is only the sites' scatter, and the margin is only about one standard error of a difference. Against the RPA at the same structures, 36 barriers of defects with H were on average 12% lower in r²SCAN, and 7 to 8% in HSE06 and DD-PBE0, while HISS's scattered by 12%. For 24 of bare vacancies, the root mean square difference was 5% in HSE06 and DD-PBE0, 10% in r²SCAN and 14% in HISS. Converged again in cells eight times as large, in r²SCAN at the lower cutoff, 61 barriers moved by 0.10 eV (root mean square; 12% of their mean), and most where the defect rearranges the film widely. Nine more had saddles whose filled level lay over r²SCAN's conduction edge or within 0.3 eV of it, and at least four of those ionised. Even with their electrons kept at the defect, the nine fell by 25% on average (17% in HSE06 at those structures), and two by over 75%. We found no measurement of single hops in a film, or of H⁻'s, so only H⁺'s long-range diffusion was tested. For H⁺ in crystalline In₂O₃, HSE06's diffusivity at 450 °C was 6 times the measured one, within our bar of 30 times, but its activation energy was 44% (0.21 eV) too high, which misses our bar of 25%. In amorphous InGaZnO₄, HSE06's diffusivity (a geometric mean of eight cells) was off from four measured ones by a factor of 12 (from the logarithms' root mean square), within the bar of 30, being about 12 times too low at 100 °C and 19 times too high at 400. Its activation energy was 54% (0.44 eV) over the slope through those four, which misses the bar of 25%, and the other methods' were 46 to 68% over. The search was widened after the first comparison, in which HSE06 had a factor of 14 and 61%. The four are from one study, by way of a later paper's figure, of films rich in H whose ratio we took to be 1:1:1, and don't lie on one line: deuterium's slope up to 200 °C is 0.89 eV, and H's from 300 °C is 1.29. In crystalline ZnO, where we set no bar as measured slopes disagree, HSE06's diffusivity at 300 °C was about 85 times two measured ones, which traps may lower. Models of films' anneals and transistors' drift that were built on like calculations have missed their tests against measurements."], "members": [{"member": "In:Ga:Zn = 5:1:3, cooled at 10 K/ps", "note": "Over 23 of 24 sites, with a standard error of about 0.07. In r²SCAN the defect would probably ionise first at 7 of them, and the hop is shallow at 9 of them, where a larger cell would probably lower its barrier.", "HSE06": 0.77, "DD-PBE0": 0.78, "HISS": 0.82, "HSE06, relaxed": 0.77}, {"member": "In:Ga:Zn = 5:1:6, cooled at 10 K/ps", "note": "Over 22 of 28 sites, with a standard error of about 0.08. In r²SCAN the defect would probably ionise first at 4 of them.", "r²SCAN": 0.78, "HSE06": 0.8, "DD-PBE0": 0.8, "HISS": 0.87, "HSE06, relaxed": 0.8}], "agreement": {"margin": 0.12, "all methods": {"on_each_member's_sign": {"agree": 2, "disagree": 0}, "on_each_pair's_order": {"agree": 0, "disagree": 0, "too_close_to_tell": 1}}, "DD-PBE0 against HSE06": {"on_each_member's_sign": {"agree": 2, "disagree": 0}, "on_each_pair's_order": {"agree": 0, "disagree": 0, "too_close_to_tell": 1}, "mean_difference": 0.005, "mean_absolute_difference_as_percent_of_the_mean_size": 0.6, "mean_absolute_difference_in_changes_between_members_as_percent_of_their_mean_size": null}, "HISS against HSE06": {"on_each_member's_sign": {"agree": 2, "disagree": 0}, "on_each_pair's_order": {"agree": 0, "disagree": 0, "too_close_to_tell": 1}, "mean_difference": 0.06, "mean_absolute_difference_as_percent_of_the_mean_size": 7.6, "mean_absolute_difference_in_changes_between_members_as_percent_of_their_mean_size": null}, "HSE06, relaxed against HSE06": {"on_each_member's_sign": {"agree": 2, "disagree": 0}, "on_each_pair's_order": {"agree": 0, "disagree": 0, "too_close_to_tell": 1}, "mean_difference": 0.0, "mean_absolute_difference_as_percent_of_the_mean_size": 0.0, "mean_absolute_difference_in_changes_between_members_as_percent_of_their_mean_size": null}}}, {"quantity": "the mean over sites of log10 of the rate per second of the lowest hop found at charge −1 (H moves among the metals), at 400 °C", "methods_and_checks": ["Plane-wave PAW DFT, in periodic amorphous cells of about 72 metal atoms that a learned potential quenched and r²SCAN relaxed. r²SCAN found the structures, and the hybrids are single points there. DD-PBE0 has 1/ε∞ of exact exchange, and HISS is a double range-separated hybrid. \"HSE06, relaxed\" is no single point, but has each structure converged again in HSE06. At each charge DFT relaxed starting structures about the site, and for a full shell that stayed there a learned potential proposed more. The lowest form at the site was taken, which needn't be the lowest in the cell. Where hops were searched, it then settled, step by step, into any lower minimum that it reaches with its electrons kept, either over less than 0.2 eV or, if that minimum is no hop away, by a way no higher than its lowest hop. Values are for the settled form unless they say otherwise. H was searched throughout one sphere, of radius 3.5 Å about an O, so its forms lie at different places. At +1 it's a hydroxyl. At −1 it was searched as H⁻ on metal, and separately as a hydroxyl beside two electrons that metals trap within 4.2 Å of the H, and a level takes the lower of those in each method unless it says otherwise. That second search mostly began by drawing two metals together as the O between them made way. It had no learned potential, hops or settling, so how fast its form arises is unknown, and charge 0 wasn't started from it. A hop moves an O or H by over 1.5 Å to another site, or changes what an H is bonded to. It keeps any trapped electrons at every minimum and saddle on its way, and in r²SCAN has a barrier back of at least 0.15 eV. Its barrier is r²SCAN's highest saddle over the start, with no zero-point energy or correction for images. Where it has several, those within 0.1 eV of that one were tested too, and some lower ones, as where its prefactor is large. Its rate adds the waiting time over any of them that lengthens the wait by a quarter or more in some method. An untested one may still be the slowest. A rate is along that one way, and counts no time in any minimum but the start. A hop's end may fall further. A single hop may be undone, so these aren't the activation energies of diffusion. A hop is a site's lowest of its sort in r²SCAN, even where the defect would sooner ionise. A site has no value where none of that sort was converged, and may have none where its search suggests a lower one, so those that have one needn't be typical. Nor has it one in a method in which the hop is shallow, with a filled level at its start or a counted saddle over the conduction edge or within 0.3 eV of it. Rates are from harmonic transition-state theory with quantum modes and no thermal expansion, times Skodje and Truhlar's tunnelling factor for a parabolic barrier. A prefactor is one saddle's rate divided by exp(−barrier/kT), so it includes the zero-point energy, which the barrier leaves out. Every method's rate has r²SCAN's prefactor, in which any other mode within 15 cm⁻¹ of zero counts as 15. Two sites of a cell that give the same values, as where they lead to one form, count once. The methods share their sites, so they can agree on a difference that is only the sites' scatter, and the margin is only about one standard error of a difference. Against the RPA at the same structures, 36 barriers of defects with H were on average 12% lower in r²SCAN, and 7 to 8% in HSE06 and DD-PBE0, while HISS's scattered by 12%. For 24 of bare vacancies, the root mean square difference was 5% in HSE06 and DD-PBE0, 10% in r²SCAN and 14% in HISS. Converged again in cells eight times as large, in r²SCAN at the lower cutoff, 61 barriers moved by 0.10 eV (root mean square; 12% of their mean), and most where the defect rearranges the film widely. Nine more had saddles whose filled level lay over r²SCAN's conduction edge or within 0.3 eV of it, and at least four of those ionised. Even with their electrons kept at the defect, the nine fell by 25% on average (17% in HSE06 at those structures), and two by over 75%. We found no measurement of single hops in a film, or of H⁻'s, so only H⁺'s long-range diffusion was tested. For H⁺ in crystalline In₂O₃, HSE06's diffusivity at 450 °C was 6 times the measured one, within our bar of 30 times, but its activation energy was 44% (0.21 eV) too high, which misses our bar of 25%. In amorphous InGaZnO₄, HSE06's diffusivity (a geometric mean of eight cells) was off from four measured ones by a factor of 12 (from the logarithms' root mean square), within the bar of 30, being about 12 times too low at 100 °C and 19 times too high at 400. Its activation energy was 54% (0.44 eV) over the slope through those four, which misses the bar of 25%, and the other methods' were 46 to 68% over. The search was widened after the first comparison, in which HSE06 had a factor of 14 and 61%. The four are from one study, by way of a later paper's figure, of films rich in H whose ratio we took to be 1:1:1, and don't lie on one line: deuterium's slope up to 200 °C is 0.89 eV, and H's from 300 °C is 1.29. In crystalline ZnO, where we set no bar as measured slopes disagree, HSE06's diffusivity at 300 °C was about 85 times two measured ones, which traps may lower. Models of films' anneals and transistors' drift that were built on like calculations have missed their tests against measurements."], "members": [{"member": "In:Ga:Zn = 5:1:3, cooled at 10 K/ps", "note": "Over 23 of 24 sites, with a standard error of about 0.56. In r²SCAN the defect would probably ionise first at 7 of them, and the hop is shallow at 9 of them, where a larger cell would probably lower its barrier.", "HSE06": 7.3, "DD-PBE0": 7.3, "HISS": 6.9, "HSE06, relaxed": 7.3}, {"member": "In:Ga:Zn = 5:1:6, cooled at 10 K/ps", "note": "Over 22 of 28 sites, with a standard error of about 0.55. In r²SCAN the defect would probably ionise first at 4 of them.", "r²SCAN": 7.3, "HSE06": 7.2, "DD-PBE0": 7.2, "HISS": 6.7, "HSE06, relaxed": 7.2}], "agreement": {"margin": 0.79, "all methods": {"on_each_member's_sign": {"agree": 2, "disagree": 0}, "on_each_pair's_order": {"agree": 0, "disagree": 0, "too_close_to_tell": 1}}, "DD-PBE0 against HSE06": {"on_each_member's_sign": {"agree": 2, "disagree": 0}, "on_each_pair's_order": {"agree": 0, "disagree": 0, "too_close_to_tell": 1}, "mean_difference": 0.0, "mean_absolute_difference_as_percent_of_the_mean_size": 0.0, "mean_absolute_difference_in_changes_between_members_as_percent_of_their_mean_size": null}, "HISS against HSE06": {"on_each_member's_sign": {"agree": 2, "disagree": 0}, "on_each_pair's_order": {"agree": 0, "disagree": 0, "too_close_to_tell": 1}, "mean_difference": -0.45, "mean_absolute_difference_as_percent_of_the_mean_size": 6.2, "mean_absolute_difference_in_changes_between_members_as_percent_of_their_mean_size": null}, "HSE06, relaxed against HSE06": {"on_each_member's_sign": {"agree": 2, "disagree": 0}, "on_each_pair's_order": {"agree": 0, "disagree": 0, "too_close_to_tell": 1}, "mean_difference": 0.0, "mean_absolute_difference_as_percent_of_the_mean_size": 0.0, "mean_absolute_difference_in_changes_between_members_as_percent_of_their_mean_size": null}}}, {"quantity": "the mean over sites of the barrier of the lowest hop found at charge −1 (from H on metal to a hydroxyl), in eV", "methods_and_checks": ["Plane-wave PAW DFT, in periodic amorphous cells of about 72 metal atoms that a learned potential quenched and r²SCAN relaxed. r²SCAN found the structures, and the hybrids are single points there. DD-PBE0 has 1/ε∞ of exact exchange, and HISS is a double range-separated hybrid. \"HSE06, relaxed\" is no single point, but has each structure converged again in HSE06. At each charge DFT relaxed starting structures about the site, and for a full shell that stayed there a learned potential proposed more. The lowest form at the site was taken, which needn't be the lowest in the cell. Where hops were searched, it then settled, step by step, into any lower minimum that it reaches with its electrons kept, either over less than 0.2 eV or, if that minimum is no hop away, by a way no higher than its lowest hop. Values are for the settled form unless they say otherwise. H was searched throughout one sphere, of radius 3.5 Å about an O, so its forms lie at different places. At +1 it's a hydroxyl. At −1 it was searched as H⁻ on metal, and separately as a hydroxyl beside two electrons that metals trap within 4.2 Å of the H, and a level takes the lower of those in each method unless it says otherwise. That second search mostly began by drawing two metals together as the O between them made way. It had no learned potential, hops or settling, so how fast its form arises is unknown, and charge 0 wasn't started from it. A hop moves an O or H by over 1.5 Å to another site, or changes what an H is bonded to. It keeps any trapped electrons at every minimum and saddle on its way, and in r²SCAN has a barrier back of at least 0.15 eV. Its barrier is r²SCAN's highest saddle over the start, with no zero-point energy or correction for images. Where it has several, those within 0.1 eV of that one were tested too, and some lower ones, as where its prefactor is large. Its rate adds the waiting time over any of them that lengthens the wait by a quarter or more in some method. An untested one may still be the slowest. A rate is along that one way, and counts no time in any minimum but the start. A hop's end may fall further. A single hop may be undone, so these aren't the activation energies of diffusion. A hop is a site's lowest of its sort in r²SCAN, even where the defect would sooner ionise. A site has no value where none of that sort was converged, and may have none where its search suggests a lower one, so those that have one needn't be typical. Nor has it one in a method in which the hop is shallow, with a filled level at its start or a counted saddle over the conduction edge or within 0.3 eV of it. Two sites of a cell that give the same values, as where they lead to one form, count once. The methods share their sites, so they can agree on a difference that is only the sites' scatter, and the margin is only about one standard error of a difference. Against the RPA at the same structures, 36 barriers of defects with H were on average 12% lower in r²SCAN, and 7 to 8% in HSE06 and DD-PBE0, while HISS's scattered by 12%. For 24 of bare vacancies, the root mean square difference was 5% in HSE06 and DD-PBE0, 10% in r²SCAN and 14% in HISS. Converged again in cells eight times as large, in r²SCAN at the lower cutoff, 61 barriers moved by 0.10 eV (root mean square; 12% of their mean), and most where the defect rearranges the film widely. Nine more had saddles whose filled level lay over r²SCAN's conduction edge or within 0.3 eV of it, and at least four of those ionised. Even with their electrons kept at the defect, the nine fell by 25% on average (17% in HSE06 at those structures), and two by over 75%. We found no measurement of single hops in a film, or of H⁻'s, so only H⁺'s long-range diffusion was tested. For H⁺ in crystalline In₂O₃, HSE06's diffusivity at 450 °C was 6 times the measured one, within our bar of 30 times, but its activation energy was 44% (0.21 eV) too high, which misses our bar of 25%. In amorphous InGaZnO₄, HSE06's diffusivity (a geometric mean of eight cells) was off from four measured ones by a factor of 12 (from the logarithms' root mean square), within the bar of 30, being about 12 times too low at 100 °C and 19 times too high at 400. Its activation energy was 54% (0.44 eV) over the slope through those four, which misses the bar of 25%, and the other methods' were 46 to 68% over. The search was widened after the first comparison, in which HSE06 had a factor of 14 and 61%. The four are from one study, by way of a later paper's figure, of films rich in H whose ratio we took to be 1:1:1, and don't lie on one line: deuterium's slope up to 200 °C is 0.89 eV, and H's from 300 °C is 1.29. In crystalline ZnO, where we set no bar as measured slopes disagree, HSE06's diffusivity at 300 °C was about 85 times two measured ones, which traps may lower. Models of films' anneals and transistors' drift that were built on like calculations have missed their tests against measurements."], "members": [{"member": "In:Ga:Zn = 5:1:3, cooled at 10 K/ps", "note": "Over 4 of 24 sites, with a standard error of about 0.08. In r²SCAN the defect would probably ionise first at 1 of them, and the hop is shallow at 4 of them, where a larger cell would probably lower its barrier.", "HSE06": 0.97, "DD-PBE0": 0.99, "HISS": 1.19, "HSE06, relaxed": 0.97}, {"member": "In:Ga:Zn = 5:1:6, cooled at 10 K/ps", "note": "Over 8 of 28 sites, with a standard error of about 0.08. In r²SCAN the defect would probably ionise first at 2 of them, and the hop is shallow at 8 of them, where a larger cell would probably lower its barrier.", "HSE06": 1.23, "DD-PBE0": 1.24, "HISS": 1.38, "HSE06, relaxed": 1.23}], "agreement": {"margin": 0.12, "all methods": {"on_each_member's_sign": {"agree": 2, "disagree": 0}, "on_each_pair's_order": {"agree": 1, "disagree": 0}}, "DD-PBE0 against HSE06": {"on_each_member's_sign": {"agree": 2, "disagree": 0}, "on_each_pair's_order": {"agree": 1, "disagree": 0}, "mean_difference": 0.015, "mean_absolute_difference_as_percent_of_the_mean_size": 1.4, "mean_absolute_difference_in_changes_between_members_as_percent_of_their_mean_size": 3.8}, "HISS against HSE06": {"on_each_member's_sign": {"agree": 2, "disagree": 0}, "on_each_pair's_order": {"agree": 1, "disagree": 0}, "mean_difference": 0.185, "mean_absolute_difference_as_percent_of_the_mean_size": 16.8, "mean_absolute_difference_in_changes_between_members_as_percent_of_their_mean_size": 26.9}, "HSE06, relaxed against HSE06": {"on_each_member's_sign": {"agree": 2, "disagree": 0}, "on_each_pair's_order": {"agree": 1, "disagree": 0}, "mean_difference": 0.0, "mean_absolute_difference_as_percent_of_the_mean_size": 0.0, "mean_absolute_difference_in_changes_between_members_as_percent_of_their_mean_size": 0.0}}}, {"quantity": "the mean over sites of log10 of the rate per second of the lowest hop found at charge −1 (from H on metal to a hydroxyl), at 400 °C", "methods_and_checks": ["Plane-wave PAW DFT, in periodic amorphous cells of about 72 metal atoms that a learned potential quenched and r²SCAN relaxed. r²SCAN found the structures, and the hybrids are single points there. DD-PBE0 has 1/ε∞ of exact exchange, and HISS is a double range-separated hybrid. \"HSE06, relaxed\" is no single point, but has each structure converged again in HSE06. At each charge DFT relaxed starting structures about the site, and for a full shell that stayed there a learned potential proposed more. The lowest form at the site was taken, which needn't be the lowest in the cell. Where hops were searched, it then settled, step by step, into any lower minimum that it reaches with its electrons kept, either over less than 0.2 eV or, if that minimum is no hop away, by a way no higher than its lowest hop. Values are for the settled form unless they say otherwise. H was searched throughout one sphere, of radius 3.5 Å about an O, so its forms lie at different places. At +1 it's a hydroxyl. At −1 it was searched as H⁻ on metal, and separately as a hydroxyl beside two electrons that metals trap within 4.2 Å of the H, and a level takes the lower of those in each method unless it says otherwise. That second search mostly began by drawing two metals together as the O between them made way. It had no learned potential, hops or settling, so how fast its form arises is unknown, and charge 0 wasn't started from it. A hop moves an O or H by over 1.5 Å to another site, or changes what an H is bonded to. It keeps any trapped electrons at every minimum and saddle on its way, and in r²SCAN has a barrier back of at least 0.15 eV. Its barrier is r²SCAN's highest saddle over the start, with no zero-point energy or correction for images. Where it has several, those within 0.1 eV of that one were tested too, and some lower ones, as where its prefactor is large. Its rate adds the waiting time over any of them that lengthens the wait by a quarter or more in some method. An untested one may still be the slowest. A rate is along that one way, and counts no time in any minimum but the start. A hop's end may fall further. A single hop may be undone, so these aren't the activation energies of diffusion. A hop is a site's lowest of its sort in r²SCAN, even where the defect would sooner ionise. A site has no value where none of that sort was converged, and may have none where its search suggests a lower one, so those that have one needn't be typical. Nor has it one in a method in which the hop is shallow, with a filled level at its start or a counted saddle over the conduction edge or within 0.3 eV of it. Rates are from harmonic transition-state theory with quantum modes and no thermal expansion, times Skodje and Truhlar's tunnelling factor for a parabolic barrier. A prefactor is one saddle's rate divided by exp(−barrier/kT), so it includes the zero-point energy, which the barrier leaves out. Every method's rate has r²SCAN's prefactor, in which any other mode within 15 cm⁻¹ of zero counts as 15. Two sites of a cell that give the same values, as where they lead to one form, count once. The methods share their sites, so they can agree on a difference that is only the sites' scatter, and the margin is only about one standard error of a difference. Against the RPA at the same structures, 36 barriers of defects with H were on average 12% lower in r²SCAN, and 7 to 8% in HSE06 and DD-PBE0, while HISS's scattered by 12%. For 24 of bare vacancies, the root mean square difference was 5% in HSE06 and DD-PBE0, 10% in r²SCAN and 14% in HISS. Converged again in cells eight times as large, in r²SCAN at the lower cutoff, 61 barriers moved by 0.10 eV (root mean square; 12% of their mean), and most where the defect rearranges the film widely. Nine more had saddles whose filled level lay over r²SCAN's conduction edge or within 0.3 eV of it, and at least four of those ionised. Even with their electrons kept at the defect, the nine fell by 25% on average (17% in HSE06 at those structures), and two by over 75%. We found no measurement of single hops in a film, or of H⁻'s, so only H⁺'s long-range diffusion was tested. For H⁺ in crystalline In₂O₃, HSE06's diffusivity at 450 °C was 6 times the measured one, within our bar of 30 times, but its activation energy was 44% (0.21 eV) too high, which misses our bar of 25%. In amorphous InGaZnO₄, HSE06's diffusivity (a geometric mean of eight cells) was off from four measured ones by a factor of 12 (from the logarithms' root mean square), within the bar of 30, being about 12 times too low at 100 °C and 19 times too high at 400. Its activation energy was 54% (0.44 eV) over the slope through those four, which misses the bar of 25%, and the other methods' were 46 to 68% over. The search was widened after the first comparison, in which HSE06 had a factor of 14 and 61%. The four are from one study, by way of a later paper's figure, of films rich in H whose ratio we took to be 1:1:1, and don't lie on one line: deuterium's slope up to 200 °C is 0.89 eV, and H's from 300 °C is 1.29. In crystalline ZnO, where we set no bar as measured slopes disagree, HSE06's diffusivity at 300 °C was about 85 times two measured ones, which traps may lower. Models of films' anneals and transistors' drift that were built on like calculations have missed their tests against measurements."], "members": [{"member": "In:Ga:Zn = 5:1:3, cooled at 10 K/ps", "note": "Over 4 of 24 sites, with a standard error of about 0.35. In r²SCAN the defect would probably ionise first at 1 of them, and the hop is shallow at 4 of them, where a larger cell would probably lower its barrier.", "HSE06": 6.6, "DD-PBE0": 6.5, "HISS": 5.1, "HSE06, relaxed": 6.7}, {"member": "In:Ga:Zn = 5:1:6, cooled at 10 K/ps", "note": "Over 8 of 28 sites, with a standard error of about 0.59. In r²SCAN the defect would probably ionise first at 2 of them, and the hop is shallow at 8 of them, where a larger cell would probably lower its barrier.", "HSE06": 4.6, "DD-PBE0": 4.4, "HISS": 3.4, "HSE06, relaxed": 4.6}], "agreement": {"margin": 0.84, "all methods": {"on_each_member's_sign": {"agree": 2, "disagree": 0}, "on_each_pair's_order": {"agree": 1, "disagree": 0}}, "DD-PBE0 against HSE06": {"on_each_member's_sign": {"agree": 2, "disagree": 0}, "on_each_pair's_order": {"agree": 1, "disagree": 0}, "mean_difference": -0.15, "mean_absolute_difference_as_percent_of_the_mean_size": 2.7, "mean_absolute_difference_in_changes_between_members_as_percent_of_their_mean_size": 5.0}, "HISS against HSE06": {"on_each_member's_sign": {"agree": 2, "disagree": 0}, "on_each_pair's_order": {"agree": 1, "disagree": 0}, "mean_difference": -1.35, "mean_absolute_difference_as_percent_of_the_mean_size": 24.1, "mean_absolute_difference_in_changes_between_members_as_percent_of_their_mean_size": 15.0}, "HSE06, relaxed against HSE06": {"on_each_member's_sign": {"agree": 2, "disagree": 0}, "on_each_pair's_order": {"agree": 1, "disagree": 0}, "mean_difference": 0.05, "mean_absolute_difference_as_percent_of_the_mean_size": 0.9, "mean_absolute_difference_in_changes_between_members_as_percent_of_their_mean_size": 5.0}}}]}